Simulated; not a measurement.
{"material": "Zr in Ti at 550 K", "family": "solutes at the grain boundaries of liners, plugs and other chip metals", "design": {"metal": "Ti", "solute": "Zr", "kelvin": 550}, "subject": "A solute's segregation to high-angle grain boundaries of a metal", "method": "The DFT code: r²SCAN with PAW at 420 eV and Gaussian smearing of 0.2 eV, extrapolated to none, with spin where the host is Co, and a starting spin on solutes that may keep one. One solute lies in a crystal of 96 to 128 atoms, or at one of three high-angle boundaries in a periodic bicrystal of 80 to 112. The learned potential PET-OMat (or PET-MAD, for Ti, and for O and F in Co, Mo and W) picks up to four sites at each, and DFT relaxes them. The boundaries' widths, the harmonic vibrations and the thermal expansion come from such a potential. White and Coghlan's isotherm combines the sites. Each energy is corrected, from DFT's stress, for the strain that the cell would release if the grain could swell or the boundary widen. The boundary's stiffness is the potential's.", "check_against_measurements": {"summary": "No usable free energy of one solute was found measured in any of these metals, so the checks are on others. On fourteen pairs in Cu, Ni, Al, Pt and Nb, the change between two solutes was 0.28 eV off, against 0.46 for predicting no change, and on ten in Fe it was 0.55 against 0.35, mostly since P and S were 1.1 and 0.7 eV too strong, with nearly every large change in the right direction. The measured values were about 0.6 of ours, so the error grows with the strength. Four pairs in hcp metals were checked, which is too few for a verdict. Ca and Y in Mg (−0.37 and −0.25 eV) were near the −0.32 and −0.27 that we derived from single boundaries' profiles (Mouhib 2024, whose own value from the peak is about −0.16, and Robson 2016). Co and Cr in Zr were too strong by 1.2 and 0.5 eV, against tracer diffusion's −0.07 and 0 (Corvalán Moya 2007), and the cause is unchecked. In an as-grown Ru film, which needn't be at equilibrium, one impurity that segregates in our calculation wasn't enriched at the boundaries (Wang and co-workers). Nothing checks the deepest site or the added volume, and the clean boundaries' energies, which the reports print, failed a check against hot metals, by threefold in W and Mo.", "properties": {"free energy of segregation to the boundaries": {"bar": "unchecked", "least_change_taken_as_resolved": "0.7 eV"}}, "failed": {"a clean boundary's energy": "an error in a change of 0.60 in the logarithm, against a bar of 0.30 and 0.50 for predicting no change"}}, "limits": "Three ordered boundaries stand for a polycrystal's. The sites fill independently, so solutes neither attract nor repel one another, beyond their own images 5 to 10 Å away. Whether the solute would dissolve or precipitate isn't tested. A site is set aside if the boundary rebuilds around it and stays so without the solute. In the small cell one grain can slide about 1 Å towards a solute. Such sites are kept, and their number is rough. A solute with no preference comes out near −0.05 eV, since the sites that are counted can make several monolayers. The boundaries in Ti, hcp Co and Au include twins or other boundaries of low energy, since some that are more general rebuild in the potential. r²SCAN in the DFT code gives hcp Co a fault of −75 mJ/m², against a measured 27 (Korner 1983), and magnetises Pd, which is held nonmagnetic here. The causes are unchecked. A solute with spin starts from one state in each cell, and no lower one is sought. In test cells of non-magnetic metals, of which only Cu's had a grain boundary, other starts lowered none by more than 0.13 eV, except Co in Au (0.7 eV). At the twist boundaries of Ti and hcp Co, the k-mesh lacks some of the cell's symmetry along its long axis, which the DFT code may warn of. The effect wasn't measured.", "values": [{"property": "volume that one dissolved atom adds", "value": 6.159, "unit": "Å³"}, {"property": "free energy of segregation to the boundaries", "value": -0.159, "unit": "eV"}, {"property": "segregation energy at the deepest site that was calculated", "value": -0.223, "unit": "eV"}], "free_energy_of_segregation_eV_by_kelvin": {"400": -0.149, "500": -0.155, "600": -0.163, "700": -0.171, "800": -0.18, "900": -0.19}, "report": "Ti is hcp here, with a = 2.935 Å, c = 4.637 Å and a bulk modulus of 118 GPa.\nIn the grain, Zr (in place of one Ti, 12 neighbours at 2.93–2.98 Å and the next at 4.09) changes the volume by +6.16 Å³, or +36% of one Ti atom's. The learned potential PET-MAD relaxed that cell, and r²SCAN's forces on it were too small to ask for a further step.\nThe energy to move one Zr from the grain to each site, without vibrations, so that a negative one attracts it. The learned potential PET-MAD picked and first relaxed these sites, and r²SCAN in the DFT code relaxed them further wherever its forces asked for that. A site's number names a place in that clean boundary, and is the same for every solute in this metal. Its count can take in other sites that are nearly alike.\n  Σ13(31-40) tilt, clean 0.84 J/m² at 0 K:\n    -0.05 eV, counted as 2.0 sites/nm² (in place of one Ti, 0.1 Å from site 16, 12 neighbours at 2.70–3.14 Å and the next at 3.98)\n    -0.04 eV, counted as 6.1 sites/nm² (in place of one Ti, 0.1 Å from site 12, 12 neighbours at 2.74–3.27 Å and the next at 3.79)\n    -0.03 eV, counted as 4.1 sites/nm² (in place of one Ti, 0.1 Å from site 17, 12 neighbours at 2.71–3.15 Å and the next at 3.99)\n  (10-11) twin, clean 0.12 J/m² at 0 K:\n    -0.18 eV, counted as 6.4 sites/nm² (in place of one Ti, 0.0 Å from site 1, with like sites only 2.94 Å apart, 13 neighbours at 2.82–3.17 Å and the next at 4.03)\n    -0.08 eV, counted as 12.9 sites/nm² (in place of one Ti, 0.0 Å from site 4, with like sites only 2.94 Å apart, 12 neighbours at 2.79–3.16 Å and the next at 4.00)\n    -0.05 eV, counted as 12.9 sites/nm² (in place of one Ti, 0.0 Å from site 5, with like sites only 2.82 Å apart, 12 neighbours at 2.78–3.06 Å and the next at 3.98)\n  Σ7(0001) twist, clean 0.39 J/m² at 0 K:\n    -0.22 eV, counted as 3.8 sites/nm² (in place of one Ti, 0.0 Å from site 1, with like sites only 2.60 Å apart, 10 neighbours at 2.69–3.04 Å and the next at 3.88)\n    -0.08 eV, counted as 23.0 sites/nm² (in place of one Ti, 0.1 Å from site 2, with like sites only 2.93 Å apart, 12 neighbours at 2.77–3.31 Å and the next at 3.90)\n    -0.05 eV, counted as 19.1 sites/nm² (in place of one Ti, 0.0 Å from site 7, with like sites only 2.86 Å apart, 12 neighbours at 2.94–2.98 Å and the next at 4.05)\nTo the three boundaries together, at 550 K and a quarter of a monolayer, the free energy of segregation is -0.16 eV. It would be -0.14 without the vibrations and thermal expansion, which are the learned potential's, on the structures that it relaxed.", "cells": [{"cell": "clean grain", "k_mesh": [5, 5, 4], "energy_eV": -240419.26746947475, "stress_GPa": [[-0.0823, -0.0, 0.0], [-0.0, -0.0823, 0.0], [0.0, 0.0, -0.0944]], "total_site_moment_bohr_magnetons": 0.0, "start_made_by": "the ideal lattice", "start_angstrom": {"symbols": ["Ti", "Ti", "Ti", "Ti", "Ti", "Ti", "Ti", "Ti", "Ti", "Ti", "Ti", "Ti", "Ti", "Ti", "Ti", "Ti", "Ti", "Ti", "Ti", "Ti", "Ti", "Ti", "Ti", "Ti", "Ti", "Ti", "Ti", "Ti", "Ti", "Ti", "Ti", "Ti", "Ti", "Ti", "Ti", "Ti", "Ti", "Ti", "Ti", "Ti", "Ti", "Ti", "Ti", "Ti", "Ti", "Ti", "Ti", "Ti", "Ti", "Ti", "Ti", "Ti", "Ti", "Ti", "Ti", "Ti", "Ti", "Ti", "Ti", "Ti", "Ti", "Ti", "Ti", "Ti", "Ti", "Ti", "Ti", "Ti", "Ti", "Ti", "Ti", "Ti", "Ti", "Ti", "Ti", "Ti", "Ti", "Ti", "Ti", "Ti", "Ti", "Ti", "Ti", "Ti", "Ti", "Ti", "Ti", "Ti", "Ti", "Ti", "Ti", "Ti", "Ti", "Ti", "Ti", "Ti"], "cell": [[11.7404, 0.0, 0.0], [-5.8702, 10.167485, 0.0], [0.0, 0.0, 13.9107]], "positions": [[0.0, 0.0, 0.0], [0.0, 1.694581, 2.31845], [0.0, 0.0, 4.6369], [0.0, 1.694581, 6.95535], [0.0, 0.0, 9.2738], [0.0, 1.694581, 11.59225], [-1.46755, 2.541871, 0.0], [-1.46755, 4.236452, 2.31845], [-1.46755, 2.541871, 4.6369], [-1.46755, 4.236452, 6.95535], [-1.46755, 2.541871, 9.2738], [-1.46755, 4.236452, 11.59225], [-2.9351, 5.083742, 0.0], [-2.9351, 6.778323, 2.31845], [-2.9351, 5.083742, 4.6369], [-2.9351, 6.778323, 6.95535], [-2.9351, 5.083742, 9.2738], [-2.9351, 6.778323, 11.59225], [-4.40265, 7.625613, 0.0], [-4.40265, 9.320194, 2.31845], [-4.40265, 7.625613, 4.6369], [-4.40265, 9.320194, 6.95535], [-4.40265, 7.625613, 9.2738], [-4.40265, 9.320194, 11.59225], [2.9351, 0.0, 0.0], [2.9351, 1.694581, 2.31845], [2.9351, 0.0, 4.6369], [2.9351, 1.694581, 6.95535], [2.9351, 0.0, 9.2738], [2.9351, 1.694581, 11.59225], [1.46755, 2.541871, 0.0], [1.46755, 4.236452, 2.31845], [1.46755, 2.541871, 4.6369], [1.46755, 4.236452, 6.95535], [1.46755, 2.541871, 9.2738], [1.46755, 4.236452, 11.59225], [0.0, 5.083742, 0.0], [0.0, 6.778323, 2.31845], [0.0, 5.083742, 4.6369], [0.0, 6.778323, 6.95535], [0.0, 5.083742, 9.2738], [0.0, 6.778323, 11.59225], [-1.46755, 7.625613, 0.0], [-1.46755, 9.320194, 2.31845], [-1.46755, 7.625613, 4.6369], [-1.46755, 9.320194, 6.95535], [-1.46755, 7.625613, 9.2738], [-1.46755, 9.320194, 11.59225], [5.8702, 0.0, 0.0], [5.8702, 1.694581, 2.31845], [5.8702, 0.0, 4.6369], [5.8702, 1.694581, 6.95535], [5.8702, 0.0, 9.2738], [5.8702, 1.694581, 11.59225], [4.40265, 2.541871, 0.0], [4.40265, 4.236452, 2.31845], [4.40265, 2.541871, 4.6369], [4.40265, 4.236452, 6.95535], [4.40265, 2.541871, 9.2738], [4.40265, 4.236452, 11.59225], [2.9351, 5.083742, 0.0], [2.9351, 6.778323, 2.31845], [2.9351, 5.083742, 4.6369], [2.9351, 6.778323, 6.95535], [2.9351, 5.083742, 9.2738], [2.9351, 6.778323, 11.59225], [1.46755, 7.625613, 0.0], [1.46755, 9.320194, 2.31845], [1.46755, 7.625613, 4.6369], [1.46755, 9.320194, 6.95535], [1.46755, 7.625613, 9.2738], [1.46755, 9.320194, 11.59225], [8.8053, 0.0, 0.0], [8.8053, 1.694581, 2.31845], [8.8053, 0.0, 4.6369], [8.8053, 1.694581, 6.95535], [8.8053, 0.0, 9.2738], [8.8053, 1.694581, 11.59225], [7.33775, 2.541871, 0.0], [7.33775, 4.236452, 2.31845], [7.33775, 2.541871, 4.6369], [7.33775, 4.236452, 6.95535], [7.33775, 2.541871, 9.2738], [7.33775, 4.236452, 11.59225], [5.8702, 5.083742, 0.0], [5.8702, 6.778323, 2.31845], [5.8702, 5.083742, 4.6369], [5.8702, 6.778323, 6.95535], [5.8702, 5.083742, 9.2738], [5.8702, 6.778323, 11.59225], [4.40265, 7.625613, 0.0], [4.40265, 9.320194, 2.31845], [4.40265, 7.625613, 4.6369], [4.40265, 9.320194, 6.95535], [4.40265, 7.625613, 9.2738], [4.40265, 9.320194, 11.59225]]}, "relaxed_by_dft_angstrom": {"symbols": ["Ti", "Ti", "Ti", "Ti", "Ti", "Ti", "Ti", "Ti", "Ti", "Ti", "Ti", "Ti", "Ti", "Ti", "Ti", "Ti", "Ti", "Ti", "Ti", "Ti", "Ti", "Ti", "Ti", "Ti", "Ti", "Ti", "Ti", "Ti", "Ti", "Ti", "Ti", "Ti", "Ti", "Ti", "Ti", "Ti", "Ti", "Ti", "Ti", "Ti", "Ti", "Ti", "Ti", "Ti", "Ti", "Ti", "Ti", "Ti", "Ti", "Ti", "Ti", "Ti", "Ti", "Ti", "Ti", "Ti", "Ti", "Ti", "Ti", "Ti", "Ti", "Ti", "Ti", "Ti", "Ti", "Ti", "Ti", "Ti", "Ti", "Ti", "Ti", "Ti", "Ti", "Ti", "Ti", "Ti", "Ti", "Ti", "Ti", "Ti", "Ti", "Ti", "Ti", "Ti", "Ti", "Ti", "Ti", "Ti", "Ti", "Ti", "Ti", "Ti", "Ti", "Ti", "Ti", "Ti"], "cell": [[11.7404, 0.0, 0.0], [-5.8702, 10.167485, 0.0], [0.0, 0.0, 13.9107]], "positions": [[-0.0, -0.0, -0.0], [0.0, 1.694581, 2.31845], [-0.0, -0.0, 4.6369], [0.0, 1.694581, 6.95535], [-0.0, -0.0, 9.2738], [0.0, 1.694581, 11.59225], [-1.46755, 2.541871, -0.0], [-1.46755, 4.236452, 2.31845], [-1.46755, 2.541871, 4.6369], [-1.46755, 4.236452, 6.95535], [-1.46755, 2.541871, 9.2738], [-1.46755, 4.236452, 11.59225], [-2.9351, 5.083742, -0.0], [-2.9351, 6.778323, 2.31845], [-2.9351, 5.083742, 4.6369], [-2.9351, 6.778323, 6.95535], [-2.9351, 5.083742, 9.2738], [-2.9351, 6.778323, 11.59225], [-4.40265, 7.625613, -0.0], [-4.40265, 9.320194, 2.31845], [-4.40265, 7.625613, 4.6369], [-4.40265, 9.320194, 6.95535], [-4.40265, 7.625613, 9.2738], [-4.40265, 9.320194, 11.59225], [2.9351, -0.0, -0.0], [2.9351, 1.694581, 2.31845], [2.9351, -0.0, 4.6369], [2.9351, 1.694581, 6.95535], [2.9351, -0.0, 9.2738], [2.9351, 1.694581, 11.59225], [1.46755, 2.541871, -0.0], [1.46755, 4.236452, 2.31845], [1.46755, 2.541871, 4.6369], [1.46755, 4.236452, 6.95535], [1.46755, 2.541871, 9.2738], [1.46755, 4.236452, 11.59225], [-0.0, 5.083742, -0.0], [-0.0, 6.778323, 2.31845], [-0.0, 5.083742, 4.6369], [-0.0, 6.778323, 6.95535], [-0.0, 5.083742, 9.2738], [-0.0, 6.778323, 11.59225], [-1.46755, 7.625613, -0.0], [-1.46755, 9.320194, 2.31845], [-1.46755, 7.625613, 4.6369], [-1.46755, 9.320194, 6.95535], [-1.46755, 7.625613, 9.2738], [-1.46755, 9.320194, 11.59225], [5.8702, -0.0, -0.0], [5.8702, 1.694581, 2.31845], [5.8702, -0.0, 4.6369], [5.8702, 1.694581, 6.95535], [5.8702, -0.0, 9.2738], [5.8702, 1.694581, 11.59225], [4.40265, 2.541871, -0.0], [4.40265, 4.236452, 2.31845], [4.40265, 2.541871, 4.6369], [4.40265, 4.236452, 6.95535], [4.40265, 2.541871, 9.2738], [4.40265, 4.236452, 11.59225], [2.9351, 5.083742, -0.0], [2.9351, 6.778323, 2.31845], [2.9351, 5.083742, 4.6369], [2.9351, 6.778323, 6.95535], [2.9351, 5.083742, 9.2738], [2.9351, 6.778323, 11.59225], [1.46755, 7.625613, -0.0], [1.46755, 9.320194, 2.31845], [1.46755, 7.625613, 4.6369], [1.46755, 9.320194, 6.95535], [1.46755, 7.625613, 9.2738], [1.46755, 9.320194, 11.59225], [8.8053, -0.0, -0.0], [8.8053, 1.694581, 2.31845], [8.8053, -0.0, 4.6369], [8.8053, 1.694581, 6.95535], [8.8053, -0.0, 9.2738], [8.8053, 1.694581, 11.59225], [7.33775, 2.541871, -0.0], [7.33775, 4.236452, 2.31845], [7.33775, 2.541871, 4.6369], [7.33775, 4.236452, 6.95535], [7.33775, 2.541871, 9.2738], [7.33775, 4.236452, 11.59225], [5.8702, 5.083742, -0.0], [5.8702, 6.778323, 2.31845], [5.8702, 5.083742, 4.6369], [5.8702, 6.778323, 6.95535], [5.8702, 5.083742, 9.2738], [5.8702, 6.778323, 11.59225], [4.40265, 7.625613, -0.0], [4.40265, 9.320194, 2.31845], [4.40265, 7.625613, 4.6369], [4.40265, 9.320194, 6.95535], [4.40265, 7.625613, 9.2738], [4.40265, 9.320194, 11.59225]]}}, {"cell": "grain with one Zr", "site": "in place of one Ti, 12 neighbours at 2.93–2.98 Å and the next at 4.09", "energy_from_the_grain_eV": 0.0, "k_mesh": [5, 5, 4], "energy_eV": -242109.66478913027, "stress_GPa": [[-0.5246, -0.0, -0.0], [-0.0, -0.5246, -0.0], [-0.0, -0.0, -0.5173]], "total_site_moment_bohr_magnetons": 0.0, "start_made_by": "relaxation in the learned potential PET-MAD", "start_angstrom": {"symbols": ["Zr", "Ti", "Ti", "Ti", "Ti", "Ti", "Ti", "Ti", "Ti", "Ti", "Ti", "Ti", "Ti", "Ti", "Ti", "Ti", "Ti", "Ti", "Ti", "Ti", "Ti", "Ti", "Ti", "Ti", "Ti", "Ti", "Ti", "Ti", "Ti", "Ti", "Ti", "Ti", "Ti", "Ti", "Ti", "Ti", "Ti", "Ti", "Ti", "Ti", "Ti", "Ti", "Ti", "Ti", "Ti", "Ti", "Ti", "Ti", "Ti", "Ti", "Ti", "Ti", "Ti", "Ti", "Ti", "Ti", "Ti", "Ti", "Ti", "Ti", "Ti", "Ti", "Ti", "Ti", "Ti", "Ti", "Ti", "Ti", "Ti", "Ti", "Ti", "Ti", "Ti", "Ti", "Ti", "Ti", "Ti", "Ti", "Ti", "Ti", "Ti", "Ti", "Ti", "Ti", "Ti", "Ti", "Ti", "Ti", "Ti", "Ti", "Ti", "Ti", "Ti", "Ti", "Ti", "Ti"], "cell": [[11.7404, 0.0, 0.0], [-5.8702, 10.167485, 0.0], [0.0, 0.0, 13.9107]], "positions": [[0.000944, 0.003896, 0.004883], [0.000944, 1.747619, 2.361931], [0.000944, 0.003896, 4.641322], [0.000944, 1.691402, 6.960233], [0.000944, 0.003896, 9.279144], [0.000944, 1.747619, 11.558536], [-1.477931, 2.593615, 0.004883], [-1.473424, 4.246526, 2.331368], [-1.472019, 2.54788, 4.651905], [-1.462908, 4.242518, 6.960233], [-1.472019, 2.54788, 9.268561], [-1.473424, 4.246526, 11.589098], [-2.930022, 5.090025, 0.004883], [-2.932215, 6.773226, 2.331368], [-2.935969, 5.086592, 4.648325], [-2.930428, 6.784337, 6.960233], [-2.935969, 5.086592, 9.272141], [-2.932215, 6.773226, 11.589098], [-4.365931, 7.595779, 0.004883], [-4.359147, 9.29952, 2.361931], [-4.402583, 7.623766, 4.651905], [-4.407833, 9.327628, 6.960233], [-4.402583, 7.623766, 9.268561], [-4.359147, 9.29952, 11.558536], [2.983144, -0.01022, 0.004883], [2.919033, 1.688656, 2.319113], [2.94058, 0.007528, 4.651905], [2.943188, 1.702602, 6.960233], [2.94058, 0.007528, 9.268561], [2.919033, 1.688656, 11.601354], [1.479819, 2.593615, 0.004883], [1.475312, 4.246526, 2.331368], [1.473907, 2.54788, 4.651905], [1.464796, 4.242518, 6.960233], [1.473907, 2.54788, 9.268561], [1.475312, 4.246526, 11.589098], [0.000944, 5.093583, 0.004883], [0.000944, 6.782219, 2.329189], [0.000944, 5.085803, 4.64244], [0.000944, 6.782219, 6.960233], [0.000944, 5.085803, 9.278027], [0.000944, 6.782219, 11.591277], [-1.461458, 7.626537, 0.004883], [-1.457847, 9.326907, 2.331368], [-1.468196, 7.630428, 4.64244], [-1.466576, 9.319804, 6.960233], [-1.468196, 7.630428, 9.278027], [-1.457847, 9.326907, 11.589098], [5.871144, -0.000877, 0.004883], [5.871144, 1.696896, 2.32189], [5.871144, 0.005989, 4.648325], [5.871144, 1.700183, 6.960233], [5.871144, 0.005989, 9.272141], [5.871144, 1.696896, 11.598576], [4.407469, 2.548005, 0.004883], [4.402225, 4.241139, 2.32189], [4.404036, 2.546023, 4.636848], [4.405072, 4.239495, 6.960233], [4.404036, 2.546023, 9.283618], [4.402225, 4.241139, 11.598576], [2.93191, 5.090025, 0.004883], [2.934103, 6.773226, 2.331368], [2.937857, 5.086592, 4.648325], [2.932316, 6.784337, 6.960233], [2.937857, 5.086592, 9.272141], [2.934103, 6.773226, 11.589098], [1.463346, 7.626537, 0.004883], [1.459735, 9.326907, 2.331368], [1.470084, 7.630428, 4.64244], [1.468464, 9.319804, 6.960233], [1.470084, 7.630428, 9.278027], [1.459735, 9.326907, 11.589098], [8.759144, -0.01022, 0.004883], [8.823255, 1.688656, 2.319113], [8.801708, 0.007528, 4.651905], [8.7991, 1.702602, 6.960233], [8.801708, 0.007528, 9.268561], [8.823255, 1.688656, 11.601354], [7.334819, 2.548005, 0.004883], [7.340063, 4.241139, 2.32189], [7.338252, 2.546023, 4.636848], [7.337216, 4.239495, 6.960233], [7.338252, 2.546023, 9.283618], [7.340063, 4.241139, 11.598576], [5.871144, 5.083164, 0.004883], [5.871144, 6.801862, 2.319113], [5.871144, 5.087128, 4.636848], [5.871144, 6.77397, 6.960233], [5.871144, 5.087128, 9.283618], [5.871144, 6.801862, 11.601354], [4.367819, 7.595779, 0.004883], [4.361035, 9.29952, 2.361931], [4.404471, 7.623766, 4.651905], [4.409721, 9.327628, 6.960233], [4.404471, 7.623766, 9.268561], [4.361035, 9.29952, 11.558536]]}, "relaxed_by_dft_angstrom": {"symbols": ["Zr", "Ti", "Ti", "Ti", "Ti", "Ti", "Ti", "Ti", "Ti", "Ti", "Ti", "Ti", "Ti", "Ti", "Ti", "Ti", "Ti", "Ti", "Ti", "Ti", "Ti", "Ti", "Ti", "Ti", "Ti", "Ti", "Ti", "Ti", "Ti", "Ti", "Ti", "Ti", "Ti", "Ti", "Ti", "Ti", "Ti", "Ti", "Ti", "Ti", "Ti", "Ti", "Ti", "Ti", "Ti", "Ti", "Ti", "Ti", "Ti", "Ti", "Ti", "Ti", "Ti", "Ti", "Ti", "Ti", "Ti", "Ti", "Ti", "Ti", "Ti", "Ti", "Ti", "Ti", "Ti", "Ti", "Ti", "Ti", "Ti", "Ti", "Ti", "Ti", "Ti", "Ti", "Ti", "Ti", "Ti", "Ti", "Ti", "Ti", "Ti", "Ti", "Ti", "Ti", "Ti", "Ti", "Ti", "Ti", "Ti", "Ti", "Ti", "Ti", "Ti", "Ti", "Ti", "Ti"], "cell": [[11.7404, 0.0, 0.0], [-5.8702, 10.167485, 0.0], [0.0, 0.0, 13.9107]], "positions": [[0.000944, 0.003896, 0.004883], [0.000944, 1.747619, 2.361931], [0.000944, 0.003896, 4.641322], [0.000944, 1.691402, 6.960233], [0.000944, 0.003896, 9.279144], [0.000944, 1.747619, 11.558536], [-1.477931, 2.593615, 0.004883], [-1.473424, 4.246526, 2.331368], [-1.472019, 2.54788, 4.651905], [-1.462908, 4.242518, 6.960233], [-1.472019, 2.54788, 9.268561], [-1.473424, 4.246526, 11.589098], [-2.930022, 5.090025, 0.004883], [-2.932215, 6.773226, 2.331368], [-2.935969, 5.086592, 4.648325], [-2.930428, 6.784337, 6.960233], [-2.935969, 5.086592, 9.272141], [-2.932215, 6.773226, 11.589098], [-4.365931, 7.595779, 0.004883], [-4.359147, 9.29952, 2.361931], [-4.402583, 7.623766, 4.651905], [-4.407833, 9.327628, 6.960233], [-4.402583, 7.623766, 9.268561], [-4.359147, 9.29952, 11.558536], [2.983144, -0.01022, 0.004883], [2.919033, 1.688656, 2.319113], [2.94058, 0.007528, 4.651905], [2.943188, 1.702602, 6.960233], [2.94058, 0.007528, 9.268561], [2.919033, 1.688656, 11.601354], [1.479819, 2.593615, 0.004883], [1.475312, 4.246526, 2.331368], [1.473907, 2.54788, 4.651905], [1.464796, 4.242518, 6.960233], [1.473907, 2.54788, 9.268561], [1.475312, 4.246526, 11.589098], [0.000944, 5.093583, 0.004883], [0.000944, 6.78222, 2.329189], [0.000944, 5.085803, 4.64244], [0.000944, 6.78222, 6.960233], [0.000944, 5.085803, 9.278027], [0.000944, 6.78222, 11.591277], [-1.461458, 7.626538, 0.004883], [-1.457847, 9.326907, 2.331368], [-1.468196, 7.630428, 4.64244], [-1.466576, 9.319804, 6.960233], [-1.468196, 7.630428, 9.278027], [-1.457847, 9.326907, 11.589098], [5.871144, -0.000877, 0.004883], [5.871144, 1.696896, 2.32189], [5.871144, 0.005989, 4.648325], [5.871144, 1.700183, 6.960233], [5.871144, 0.005989, 9.272141], [5.871144, 1.696896, 11.598576], [4.407469, 2.548005, 0.004883], [4.402225, 4.241139, 2.32189], [4.404036, 2.546023, 4.636848], [4.405072, 4.239495, 6.960233], [4.404036, 2.546023, 9.283618], [4.402225, 4.241139, 11.598576], [2.93191, 5.090025, 0.004883], [2.934103, 6.773226, 2.331368], [2.937857, 5.086592, 4.648325], [2.932316, 6.784337, 6.960233], [2.937857, 5.086592, 9.272141], [2.934103, 6.773226, 11.589098], [1.463346, 7.626538, 0.004883], [1.459735, 9.326907, 2.331368], [1.470084, 7.630428, 4.64244], [1.468464, 9.319804, 6.960233], [1.470084, 7.630428, 9.278027], [1.459735, 9.326907, 11.589098], [8.759144, -0.01022, 0.004883], [8.823255, 1.688656, 2.319113], [8.801708, 0.007528, 4.651905], [8.7991, 1.702602, 6.960233], [8.801708, 0.007528, 9.268561], [8.823255, 1.688656, 11.601354], [7.334819, 2.548005, 0.004883], [7.340063, 4.241139, 2.32189], [7.338252, 2.546023, 4.636848], [7.337216, 4.239495, 6.960233], [7.338252, 2.546023, 9.283618], [7.340063, 4.241139, 11.598576], [5.871144, 5.083164, 0.004883], [5.871144, 6.801862, 2.319113], [5.871144, 5.087128, 4.636848], [5.871144, 6.77397, 6.960233], [5.871144, 5.087128, 9.283618], [5.871144, 6.801862, 11.601354], [4.367819, 7.595779, 0.004883], [4.361035, 9.29952, 2.361931], [4.404471, 7.623766, 4.651905], [4.409721, 9.327628, 6.960233], [4.404471, 7.623766, 9.268561], [4.361035, 9.29952, 11.558536]]}}, {"cell": "clean Σ13(31-40) tilt boundary", "k_mesh": [4, 3, 2], "energy_eV": -280478.9120762817, "stress_GPa": [[-3.136, -0.0759, -0.1435], [-0.0759, -0.3206, -0.0244], [-0.1435, -0.0244, -0.8672]], "total_site_moment_bohr_magnetons": 0.0, "start_made_by": "relaxation in the learned potential PET-MAD", "start_angstrom": {"symbols": ["Ti", "Ti", "Ti", "Ti", "Ti", "Ti", "Ti", "Ti", "Ti", "Ti", "Ti", "Ti", "Ti", "Ti", "Ti", "Ti", "Ti", "Ti", "Ti", "Ti", "Ti", "Ti", "Ti", "Ti", "Ti", "Ti", "Ti", "Ti", "Ti", "Ti", "Ti", "Ti", "Ti", "Ti", "Ti", "Ti", "Ti", "Ti", "Ti", "Ti", "Ti", "Ti", "Ti", "Ti", "Ti", "Ti", "Ti", "Ti", "Ti", "Ti", "Ti", "Ti", "Ti", "Ti", "Ti", "Ti", "Ti", "Ti", "Ti", "Ti", "Ti", "Ti", "Ti", "Ti", "Ti", "Ti", "Ti", "Ti", "Ti", "Ti", "Ti", "Ti", "Ti", "Ti", "Ti", "Ti", "Ti", "Ti", "Ti", "Ti", "Ti", "Ti", "Ti", "Ti", "Ti", "Ti", "Ti", "Ti", "Ti", "Ti", "Ti", "Ti", "Ti", "Ti", "Ti", "Ti", "Ti", "Ti", "Ti", "Ti", "Ti", "Ti", "Ti", "Ti", "Ti", "Ti", "Ti", "Ti", "Ti", "Ti", "Ti", "Ti"], "cell": [[9.2738, 0.0, 0.0], [0.0, 10.582654, 0.0], [2.086605, -4.938572, 19.524311]], "positions": [[8.28454, 0.054344, 15.128377], [10.50137, 6.194177, 14.885966], [7.538523, 2.852863, 15.818952], [10.363365, -1.494287, 15.483573], [8.005874, 5.680644, 16.382661], [10.213457, 1.228113, 16.4364], [7.984972, -2.030272, 17.153544], [10.044853, 4.093215, 16.814181], [7.900077, 0.761094, 18.014877], [10.309619, -3.689929, 17.655989], [7.80404, 3.67524, 18.53224], [10.24223, -0.876169, 18.376243], [7.956606, -4.107916, 19.294708], [10.191912, 2.090138, 19.084585], [1.199149, 3.616692, 0.462917], [3.434455, 9.814746, 0.252795], [1.148831, 6.582999, 1.17126], [3.587021, 2.03159, 1.015263], [1.081442, 9.396759, 1.891513], [3.490984, 4.945736, 1.532626], [1.346208, 1.613615, 2.733321], [3.40609, 7.737102, 2.393959], [1.177604, 4.478717, 3.111103], [3.385187, 0.026186, 3.164842], [1.027696, 7.201117, 4.06393], [3.852539, 2.853967, 3.72855], [0.889691, -0.487348, 4.661536], [3.106521, 5.652486, 4.419126], [9.22433, 2.667513, 14.161333], [3.19349, -2.632634, 14.402546], [8.777668, 5.357126, 13.477312], [1.925109, 0.89383, 13.749151], [9.54044, -2.452385, 12.815077], [2.073404, 3.833525, 13.125368], [9.078475, 0.382243, 12.218897], [2.203842, 6.518549, 12.106542], [9.113709, 3.333952, 11.418415], [2.378839, -1.214925, 11.834881], [9.151986, 6.068601, 10.530876], [2.144233, 1.670867, 11.042547], [9.231581, -1.655996, 10.125378], [2.240914, 4.457767, 10.149531], [9.150147, 1.249063, 9.397972], [2.15948, 7.362826, 9.422124], [9.246828, 4.035963, 8.504955], [2.239075, -0.361771, 9.016626], [9.012222, 6.921755, 7.712621], [2.277352, 2.372878, 8.129088], [9.187219, -0.811719, 7.44096], [2.312587, 5.324586, 7.328606], [9.317657, 1.873305, 6.422135], [1.850622, 8.159215, 6.732426], [9.465952, 4.813, 5.798351], [2.613393, 0.349703, 6.07019], [8.197571, 8.339464, 5.144956], [2.166732, 3.039317, 5.38617], [3.64764, 0.054344, 15.128377], [5.86447, 6.194177, 14.885966], [2.901623, 2.852863, 15.818952], [5.726465, -1.494287, 15.483573], [3.368974, 5.680644, 16.382661], [5.576557, 1.228113, 16.4364], [3.348072, -2.030272, 17.153544], [5.407953, 4.093215, 16.814181], [3.263177, 0.761094, 18.014877], [5.672719, -3.689929, 17.655989], [3.16714, 3.67524, 18.53224], [5.60533, -0.876169, 18.376243], [3.319706, -4.107916, 19.294708], [5.555012, 2.090138, 19.084585], [5.836049, 3.616692, 0.462917], [8.071355, 9.814746, 0.252795], [5.785731, 6.582999, 1.17126], [8.223921, 2.03159, 1.015263], [5.718342, 9.396759, 1.891513], [8.127884, 4.945736, 1.532626], [5.983108, 1.613615, 2.733321], [8.04299, 7.737102, 2.393959], [5.814504, 4.478717, 3.111103], [8.022087, 0.026186, 3.164842], [5.664596, 7.201117, 4.06393], [8.489439, 2.853967, 3.72855], [5.526591, -0.487348, 4.661536], [7.743421, 5.652486, 4.419126], [4.58743, 2.667513, 14.161333], [7.83039, -2.632634, 14.402546], [4.140768, 5.357126, 13.477312], [6.562009, 0.89383, 13.749151], [4.90354, -2.452385, 12.815077], [6.710304, 3.833525, 13.125368], [4.441575, 0.382243, 12.218897], [6.840742, 6.518549, 12.106542], [4.476809, 3.333952, 11.418415], [7.015739, -1.214925, 11.834881], [4.515086, 6.068601, 10.530876], [6.781133, 1.670867, 11.042547], [4.594681, -1.655996, 10.125378], [6.877814, 4.457767, 10.149531], [4.513247, 1.249063, 9.397972], [6.79638, 7.362826, 9.422124], [4.609928, 4.035963, 8.504955], [6.875975, -0.361771, 9.016626], [4.375322, 6.921755, 7.712621], [6.914252, 2.372878, 8.129088], [4.550319, -0.811719, 7.44096], [6.949487, 5.324586, 7.328606], [4.680757, 1.873305, 6.422135], [6.487522, 8.159215, 6.732426], [4.829052, 4.813, 5.798351], [7.250293, 0.349703, 6.07019], [3.560671, 8.339464, 5.144956], [6.803632, 3.039317, 5.38617]]}, "relaxed_by_dft_angstrom": {"symbols": ["Ti", "Ti", "Ti", "Ti", "Ti", "Ti", "Ti", "Ti", "Ti", "Ti", "Ti", "Ti", "Ti", "Ti", "Ti", "Ti", "Ti", "Ti", "Ti", "Ti", "Ti", "Ti", "Ti", "Ti", "Ti", "Ti", "Ti", "Ti", "Ti", "Ti", "Ti", "Ti", "Ti", "Ti", "Ti", "Ti", "Ti", "Ti", "Ti", "Ti", "Ti", "Ti", "Ti", "Ti", "Ti", "Ti", "Ti", "Ti", "Ti", "Ti", "Ti", "Ti", "Ti", "Ti", "Ti", "Ti", "Ti", "Ti", "Ti", "Ti", "Ti", "Ti", "Ti", "Ti", "Ti", "Ti", "Ti", "Ti", "Ti", "Ti", "Ti", "Ti", "Ti", "Ti", "Ti", "Ti", "Ti", "Ti", "Ti", "Ti", "Ti", "Ti", "Ti", "Ti", "Ti", "Ti", "Ti", "Ti", "Ti", "Ti", "Ti", "Ti", "Ti", "Ti", "Ti", "Ti", "Ti", "Ti", "Ti", "Ti", "Ti", "Ti", "Ti", "Ti", "Ti", "Ti", "Ti", "Ti", "Ti", "Ti", "Ti", "Ti"], "cell": [[9.2738, 0.0, 0.0], [0.0, 10.582654, 0.0], [2.086605, -4.938572, 19.524311]], "positions": [[8.266245, -0.003844, 15.125327], [10.488684, 6.119645, 14.911225], [7.601742, 2.863128, 15.837667], [10.343627, -1.551484, 15.533203], [7.991599, 5.681297, 16.443662], [10.244124, 1.194685, 16.413109], [7.950306, -2.040427, 17.19225], [10.093816, 4.073308, 16.882448], [7.910004, 0.767075, 17.980974], [10.285554, -3.683872, 17.661337], [7.833141, 3.657098, 18.557568], [10.222191, -0.878294, 18.394464], [7.947344, -4.088056, 19.29952], [10.214422, 2.043683, 19.083473], [1.176639, 3.663147, 0.464029], [3.443718, 9.794886, 0.247982], [1.16887, 6.585124, 1.153038], [3.55792, 2.049732, 0.989935], [1.105507, 9.390702, 1.886165], [3.481057, 4.939755, 1.566528], [1.297245, 1.633522, 2.665054], [3.440755, 7.747257, 2.355253], [1.146937, 4.512145, 3.134393], [3.399462, 0.025533, 3.103841], [1.047434, 7.258314, 4.0143], [3.789319, 2.843702, 3.709835], [0.902377, -0.412815, 4.636277], [3.124816, 5.710673, 4.422176], [9.23041, 2.62554, 14.116963], [3.206888, -2.692462, 14.452464], [8.82481, 5.311663, 13.444288], [1.936064, 0.812288, 13.72427], [9.512648, -2.419723, 12.813399], [2.11737, 3.764682, 13.100728], [9.10428, 0.410212, 12.159538], [2.169004, 6.491472, 12.125931], [9.143169, 3.333716, 11.389454], [2.366476, -1.235673, 11.780823], [9.128286, 6.096689, 10.534258], [2.159727, 1.670412, 11.020416], [9.245279, -1.649528, 10.119512], [2.241889, 4.450624, 10.15898], [9.149172, 1.256206, 9.388523], [2.145783, 7.356358, 9.427991], [9.231334, 4.036418, 8.527087], [2.262776, -0.389859, 9.013244], [9.024585, 6.942502, 7.76668], [2.247892, 2.373114, 8.158049], [9.222057, -0.784643, 7.421572], [2.286781, 5.296618, 7.387965], [9.273691, 1.942148, 6.446775], [1.878413, 8.126553, 6.734103], [9.454997, 4.894541, 5.823233], [2.566251, 0.395167, 6.103214], [8.184173, 8.399292, 5.095038], [2.160651, 3.08129, 5.43054], [3.629345, -0.003844, 15.125327], [5.851784, 6.119645, 14.911225], [2.964842, 2.863128, 15.837667], [5.706727, -1.551484, 15.533203], [3.354699, 5.681297, 16.443662], [5.607224, 1.194685, 16.413109], [3.313406, -2.040427, 17.19225], [5.456916, 4.073308, 16.882448], [3.273104, 0.767075, 17.980974], [5.648654, -3.683872, 17.661337], [3.196241, 3.657098, 18.557568], [5.585291, -0.878294, 18.394464], [3.310444, -4.088056, 19.29952], [5.577522, 2.043683, 19.083473], [5.813539, 3.663147, 0.464029], [8.080618, 9.794886, 0.247982], [5.80577, 6.585124, 1.153038], [8.19482, 2.049732, 0.989935], [5.742407, 9.390702, 1.886165], [8.117957, 4.939755, 1.566528], [5.934145, 1.633522, 2.665054], [8.077655, 7.747257, 2.355253], [5.783837, 4.512145, 3.134393], [8.036362, 0.025533, 3.103841], [5.684334, 7.258314, 4.0143], [8.426219, 2.843702, 3.709835], [5.539277, -0.412815, 4.636277], [7.761716, 5.710673, 4.422176], [4.59351, 2.62554, 14.116963], [7.843788, -2.692462, 14.452464], [4.18791, 5.311663, 13.444288], [6.572964, 0.812288, 13.72427], [4.875748, -2.419723, 12.813399], [6.75427, 3.764682, 13.100728], [4.46738, 0.410212, 12.159538], [6.805904, 6.491472, 12.125931], [4.506269, 3.333716, 11.389454], [7.003376, -1.235673, 11.780823], [4.491386, 6.096689, 10.534258], [6.796627, 1.670412, 11.020416], [4.608379, -1.649528, 10.119512], [6.878789, 4.450624, 10.15898], [4.512272, 1.256206, 9.388523], [6.782683, 7.356358, 9.427991], [4.594434, 4.036418, 8.527087], [6.899676, -0.389859, 9.013244], [4.387685, 6.942502, 7.76668], [6.884792, 2.373114, 8.158049], [4.585157, -0.784643, 7.421572], [6.923681, 5.296618, 7.387965], [4.636791, 1.942148, 6.446775], [6.515313, 8.126553, 6.734103], [4.818097, 4.894541, 5.823233], [7.203151, 0.395167, 6.103214], [3.547273, 8.399292, 5.095038], [6.797551, 3.08129, 5.43054]]}}, {"cell": "Σ13(31-40) tilt boundary with one Zr", "site": "in place of one Ti, 0.1 Å from site 16, 12 neighbours at 2.70–3.14 Å and the next at 3.98", "energy_from_the_grain_eV": -0.047, "k_mesh": [4, 3, 2], "energy_eV": -282169.359533567, "stress_GPa": [[-3.5744, -0.045, -0.1407], [-0.045, -0.6755, 0.0058], [-0.1407, 0.0058, -1.2029]], "total_site_moment_bohr_magnetons": 0.0, "start_made_by": "relaxation in the learned potential PET-MAD", "start_angstrom": {"symbols": ["Ti", "Ti", "Ti", "Ti", "Ti", "Ti", "Ti", "Ti", "Ti", "Ti", "Ti", "Ti", "Ti", "Ti", "Ti", "Ti", "Ti", "Ti", "Ti", "Ti", "Ti", "Ti", "Ti", "Ti", "Ti", "Ti", "Ti", "Ti", "Ti", "Ti", "Ti", "Ti", "Ti", "Ti", "Zr", "Ti", "Ti", "Ti", "Ti", "Ti", "Ti", "Ti", "Ti", "Ti", "Ti", "Ti", "Ti", "Ti", "Ti", "Ti", "Ti", "Ti", "Ti", "Ti", "Ti", "Ti", "Ti", "Ti", "Ti", "Ti", "Ti", "Ti", "Ti", "Ti", "Ti", "Ti", "Ti", "Ti", "Ti", "Ti", "Ti", "Ti", "Ti", "Ti", "Ti", "Ti", "Ti", "Ti", "Ti", "Ti", "Ti", "Ti", "Ti", "Ti", "Ti", "Ti", "Ti", "Ti", "Ti", "Ti", "Ti", "Ti", "Ti", "Ti", "Ti", "Ti", "Ti", "Ti", "Ti", "Ti", "Ti", "Ti", "Ti", "Ti", "Ti", "Ti", "Ti", "Ti", "Ti", "Ti", "Ti", "Ti"], "cell": [[9.2738, 0.0, 0.0], [0.0, 10.582654, 0.0], [2.086605, -4.938572, 19.524311]], "positions": [[8.234554, 0.001943, 15.201792], [10.489566, 6.11583, 14.923198], [7.603903, 2.864875, 15.860806], [10.342678, -1.540618, 15.529386], [7.996951, 5.683859, 16.459096], [10.249715, 1.204842, 16.431358], [7.957824, -2.05125, 17.20573], [10.100102, 4.080888, 16.909212], [7.915563, 0.776322, 18.012013], [10.293229, -3.679984, 17.66928], [7.834067, 3.660199, 18.579705], [10.222659, -0.873164, 18.397351], [7.95357, -4.086754, 19.307892], [10.218647, 2.053748, 19.09697], [1.179042, 3.667482, 0.470883], [3.448031, 9.800583, 0.26202], [1.170684, 6.594185, 1.169353], [3.560107, 2.051986, 0.99617], [1.109123, 9.399901, 1.897154], [3.483548, 4.947892, 1.564833], [1.298884, 1.641973, 2.672445], [3.442411, 7.757076, 2.366863], [1.149283, 4.523177, 3.13671], [3.40252, 0.039471, 3.117631], [1.050474, 7.267713, 4.028642], [3.79285, 2.855553, 3.70184], [0.905175, -0.406761, 4.639562], [3.135459, 5.723147, 4.41658], [9.257968, 2.669525, 14.16511], [3.199427, -2.70074, 14.457958], [8.813834, 5.312111, 13.462191], [2.004336, 0.847995, 13.744739], [9.529343, -2.474195, 12.81229], [2.123135, 3.764199, 13.11241], [9.094715, 0.415112, 12.183283], [2.172623, 6.461433, 12.127187], [9.148252, 3.385208, 11.37605], [2.381907, -1.268012, 11.78095], [9.125049, 6.102997, 10.518765], [2.185292, 1.702702, 10.998087], [9.238179, -1.689225, 10.08745], [2.248208, 4.460276, 10.141369], [9.154802, 1.303634, 9.34524], [2.149223, 7.359256, 9.426231], [9.232968, 4.047539, 8.512293], [2.25494, -0.376827, 9.037035], [9.022992, 6.94965, 7.760339], [2.253419, 2.382664, 8.138461], [9.225346, -0.769858, 7.416182], [2.289193, 5.308666, 7.374701], [9.274079, 1.955436, 6.427193], [1.879564, 8.142351, 6.742235], [9.455656, 4.903884, 5.818063], [2.560411, 0.403795, 6.11293], [8.181597, 8.410625, 5.096177], [2.166025, 3.089779, 5.420868], [3.652707, -0.01046, 15.14191], [5.865313, 6.10054, 14.915236], [2.97388, 2.868455, 15.85335], [5.70172, -1.58022, 15.558658], [3.366236, 5.688966, 16.453316], [5.613267, 1.190554, 16.433332], [3.309814, -2.038758, 17.205539], [5.46086, 4.074142, 16.904117], [3.275538, 0.770801, 18.000166], [5.652165, -3.685849, 17.674891], [3.199717, 3.662429, 18.575049], [5.591019, -0.882917, 18.401731], [3.3152, -4.085394, 19.307703], [5.578121, 2.051162, 19.097782], [5.817911, 3.664234, 0.476456], [8.085362, 9.801709, 0.26109], [5.806696, 6.59503, 1.17338], [8.196906, 2.05497, 0.992529], [5.745825, 9.399974, 1.900871], [8.12019, 4.951195, 1.564205], [5.935674, 1.638975, 2.674177], [8.079814, 7.758054, 2.366024], [5.786569, 4.520815, 3.138615], [8.040345, 0.041037, 3.114612], [5.685951, 7.265436, 4.030429], [8.427489, 2.858575, 3.698556], [5.543072, -0.409026, 4.641828], [7.770237, 5.723771, 4.417068], [4.590705, 2.610118, 14.124344], [7.843188, -2.682249, 14.447354], [4.197262, 5.302528, 13.459923], [6.515467, 0.765608, 13.767568], [4.872087, -2.432644, 12.822774], [6.769677, 3.715834, 13.106212], [4.469255, 0.402952, 12.13973], [6.802282, 6.448971, 12.137644], [4.50175, 3.351747, 11.396545], [6.961714, -1.294169, 11.755337], [4.490865, 6.105808, 10.533796], [6.764998, 1.7003, 11.005029], [4.598931, -1.648829, 10.109597], [6.876704, 4.450409, 10.14883], [4.514682, 1.268735, 9.374778], [6.77677, 7.357151, 9.424681], [4.595187, 4.041713, 8.525562], [6.904996, -0.378633, 9.034054], [4.387851, 6.945319, 7.76071], [6.883008, 2.381938, 8.138821], [4.585604, -0.775927, 7.426471], [6.92373, 5.305675, 7.378556], [4.637841, 1.944256, 6.428359], [6.517913, 8.139482, 6.742271], [4.8169, 4.894606, 5.824672], [7.201538, 0.404678, 6.109581], [3.546543, 8.409525, 5.100687], [6.800372, 3.087309, 5.420455]]}, "relaxed_by_dft_angstrom": {"symbols": ["Ti", "Ti", "Ti", "Ti", "Ti", "Ti", "Ti", "Ti", "Ti", "Ti", "Ti", "Ti", "Ti", "Ti", "Ti", "Ti", "Ti", "Ti", "Ti", "Ti", "Ti", "Ti", "Ti", "Ti", "Ti", "Ti", "Ti", "Ti", "Ti", "Ti", "Ti", "Ti", "Ti", "Ti", "Zr", "Ti", "Ti", "Ti", "Ti", "Ti", "Ti", "Ti", "Ti", "Ti", "Ti", "Ti", "Ti", "Ti", "Ti", "Ti", "Ti", "Ti", "Ti", "Ti", "Ti", "Ti", "Ti", "Ti", "Ti", "Ti", "Ti", "Ti", "Ti", "Ti", "Ti", "Ti", "Ti", "Ti", "Ti", "Ti", "Ti", "Ti", "Ti", "Ti", "Ti", "Ti", "Ti", "Ti", "Ti", "Ti", "Ti", "Ti", "Ti", "Ti", "Ti", "Ti", "Ti", "Ti", "Ti", "Ti", "Ti", "Ti", "Ti", "Ti", "Ti", "Ti", "Ti", "Ti", "Ti", "Ti", "Ti", "Ti", "Ti", "Ti", "Ti", "Ti", "Ti", "Ti", "Ti", "Ti", "Ti", "Ti"], "cell": [[9.2738, 0.0, 0.0], [0.0, 10.582654, 0.0], [2.086605, -4.938572, 19.524311]], "positions": [[8.22165, -0.003224, 15.204801], [10.494305, 6.102256, 14.917915], [7.591881, 2.868318, 15.851241], [10.344246, -1.552049, 15.517843], [7.996069, 5.680469, 16.448022], [10.246785, 1.19434, 16.422502], [7.960918, -2.049579, 17.209137], [10.097232, 4.066972, 16.904331], [7.915074, 0.780903, 18.008935], [10.291167, -3.689475, 17.663664], [7.837335, 3.663023, 18.577702], [10.223655, -0.87327, 18.392147], [7.950775, -4.086123, 19.305801], [10.223961, 2.049033, 19.098794], [1.177887, 3.668681, 0.472281], [3.444581, 9.799011, 0.269346], [1.173407, 6.595392, 1.174024], [3.558359, 2.055768, 0.993181], [1.107491, 9.395394, 1.902946], [3.485819, 4.945656, 1.568705], [1.292476, 1.642367, 2.663662], [3.443635, 7.754183, 2.371915], [1.148744, 4.521184, 3.140709], [3.399096, 0.040175, 3.115011], [1.048385, 7.267218, 4.038061], [3.782876, 2.855458, 3.704332], [0.903074, -0.39969, 4.63938], [3.130108, 5.720962, 4.421084], [9.262747, 2.685473, 14.185108], [3.207261, -2.706489, 14.463049], [8.803495, 5.315464, 13.452262], [2.02522, 0.82963, 13.747311], [9.523501, -2.478334, 12.804705], [2.118031, 3.752252, 13.103074], [9.103591, 0.421436, 12.222883], [2.171944, 6.458647, 12.132897], [9.144927, 3.387605, 11.365784], [2.387773, -1.279492, 11.76514], [9.129821, 6.101482, 10.518166], [2.190269, 1.693698, 10.98702], [9.231512, -1.668394, 10.090148], [2.249781, 4.466382, 10.142174], [9.157861, 1.281826, 9.347413], [2.155741, 7.361509, 9.433269], [9.235203, 4.048746, 8.516977], [2.257487, -0.385942, 9.021427], [9.031155, 6.952824, 7.759621], [2.257325, 2.385964, 8.144086], [9.219765, -0.772245, 7.41289], [2.289707, 5.308178, 7.379821], [9.277476, 1.959144, 6.432026], [1.890546, 8.139827, 6.748218], [9.454445, 4.903479, 5.823982], [2.564512, 0.406482, 6.112057], [8.180833, 8.414026, 5.095711], [2.162918, 3.089133, 5.424258], [3.643695, -0.011995, 15.155282], [5.863885, 6.100182, 14.912896], [2.971056, 2.862683, 15.851561], [5.702777, -1.582156, 15.565171], [3.362892, 5.679058, 16.448131], [5.603883, 1.200117, 16.4404], [3.311146, -2.042586, 17.206976], [5.463577, 4.074997, 16.908116], [3.276765, 0.770116, 18.007327], [5.648247, -3.68705, 17.673], [3.204607, 3.661729, 18.574082], [5.590767, -0.882038, 18.399877], [3.311989, -4.086083, 19.309345], [5.581773, 2.048413, 19.10631], [5.817066, 3.668869, 0.475987], [8.083059, 9.796376, 0.263847], [5.812761, 6.596697, 1.172967], [8.194926, 2.056922, 0.986525], [5.7436, 9.397641, 1.903972], [8.123162, 4.945159, 1.566492], [5.9306, 1.642521, 2.663021], [8.080096, 7.755233, 2.369543], [5.785794, 4.523081, 3.141911], [8.03739, 0.039697, 3.109204], [5.68512, 7.266452, 4.038956], [8.418591, 2.854938, 3.703572], [5.541725, -0.400571, 4.639794], [7.767385, 5.722625, 4.419915], [4.586586, 2.611168, 14.117491], [7.838377, -2.682017, 14.450169], [4.193191, 5.300407, 13.446811], [6.506643, 0.778424, 13.77933], [4.870758, -2.431245, 12.82761], [6.760515, 3.720168, 13.096345], [4.478529, 0.407046, 12.129941], [6.810549, 6.477327, 12.13032], [4.498423, 3.345812, 11.386718], [6.968546, -1.272303, 11.76734], [4.494341, 6.107633, 10.539583], [6.776815, 1.703247, 10.988188], [4.601616, -1.648596, 10.102671], [6.872915, 4.464052, 10.156392], [4.517821, 1.261657, 9.365231], [6.784239, 7.358086, 9.42438], [4.600044, 4.044967, 8.523581], [6.894382, -0.382126, 9.017521], [4.395188, 6.944002, 7.765165], [6.885643, 2.386081, 8.145386], [4.58144, -0.776691, 7.416621], [6.926682, 5.308596, 7.382522], [4.640434, 1.953356, 6.428307], [6.526045, 8.138413, 6.747092], [4.816966, 4.899645, 5.8277], [7.203181, 0.407321, 6.110274], [3.545252, 8.413337, 5.096865], [6.799224, 3.090047, 5.424536]]}}, {"cell": "Σ13(31-40) tilt boundary with one Zr", "site": "in place of one Ti, 0.1 Å from site 12, 12 neighbours at 2.74–3.27 Å and the next at 3.79", "energy_from_the_grain_eV": -0.043, "k_mesh": [4, 3, 2], "energy_eV": -282169.3534235645, "stress_GPa": [[-3.4771, -0.1018, -0.1115], [-0.1018, -0.6992, -0.0511], [-0.1115, -0.0511, -1.2662]], "total_site_moment_bohr_magnetons": 0.0, "start_made_by": "relaxation in the learned potential PET-MAD", "start_angstrom": {"symbols": ["Ti", "Ti", "Ti", "Ti", "Ti", "Ti", "Ti", "Ti", "Ti", "Ti", "Ti", "Ti", "Ti", "Ti", "Ti", "Ti", "Ti", "Ti", "Ti", "Ti", "Zr", "Ti", "Ti", "Ti", "Ti", "Ti", "Ti", "Ti", "Ti", "Ti", "Ti", "Ti", "Ti", "Ti", "Ti", "Ti", "Ti", "Ti", "Ti", "Ti", "Ti", "Ti", "Ti", "Ti", "Ti", "Ti", "Ti", "Ti", "Ti", "Ti", "Ti", "Ti", "Ti", "Ti", "Ti", "Ti", "Ti", "Ti", "Ti", "Ti", "Ti", "Ti", "Ti", "Ti", "Ti", "Ti", "Ti", "Ti", "Ti", "Ti", "Ti", "Ti", "Ti", "Ti", "Ti", "Ti", "Ti", "Ti", "Ti", "Ti", "Ti", "Ti", "Ti", "Ti", "Ti", "Ti", "Ti", "Ti", "Ti", "Ti", "Ti", "Ti", "Ti", "Ti", "Ti", "Ti", "Ti", "Ti", "Ti", "Ti", "Ti", "Ti", "Ti", "Ti", "Ti", "Ti", "Ti", "Ti", "Ti", "Ti", "Ti", "Ti"], "cell": [[9.2738, 0.0, 0.0], [0.0, 10.582654, 0.0], [2.086605, -4.938572, 19.524311]], "positions": [[8.271246, 0.003329, 15.131139], [10.488132, 6.125247, 14.908159], [7.606668, 2.870462, 15.836448], [10.346611, -1.539502, 15.53288], [7.995828, 5.684838, 16.436789], [10.242464, 1.212959, 16.412423], [7.951428, -2.040033, 17.199674], [10.098303, 4.084799, 16.890899], [7.914233, 0.776121, 17.976251], [10.287453, -3.678868, 17.652678], [7.833658, 3.654823, 18.560355], [10.221634, -0.864147, 18.384805], [7.950394, -4.100317, 19.291394], [10.217235, 2.051312, 19.089613], [1.174257, 3.68525, 0.430296], [3.446076, 9.798247, 0.262901], [1.174586, 6.572576, 1.146036], [3.589109, 2.063229, 0.95706], [1.107583, 9.336412, 1.879706], [3.477321, 4.90957, 1.581991], [1.305865, 1.646945, 2.704346], [3.443519, 7.723401, 2.362507], [1.123201, 4.565578, 3.152025], [3.446457, -0.032475, 3.106456], [1.048003, 7.255712, 4.030799], [3.849528, 2.844263, 3.765344], [0.893341, -0.478184, 4.667203], [3.139554, 5.716966, 4.43725], [9.23216, 2.635132, 14.11673], [3.20831, -2.683154, 14.450562], [8.82634, 5.318352, 13.442515], [1.938407, 0.819711, 13.727435], [9.512232, -2.412842, 12.813805], [2.118106, 3.769993, 13.102395], [9.105644, 0.415369, 12.166778], [2.172361, 6.498294, 12.131113], [9.144545, 3.338921, 11.388707], [2.365532, -1.226538, 11.785921], [9.128937, 6.101108, 10.538218], [2.160212, 1.67571, 11.028789], [9.245239, -1.641287, 10.126543], [2.242667, 4.457964, 10.168076], [9.151105, 1.259995, 9.394756], [2.145605, 7.370895, 9.442699], [9.235632, 4.038902, 8.5292], [2.266177, -0.381191, 9.022559], [9.019003, 6.951387, 7.785278], [2.244242, 2.367278, 8.173061], [9.225544, -0.769287, 7.434334], [2.284365, 5.322774, 7.404747], [9.284207, 1.948799, 6.425572], [1.869674, 8.133341, 6.747346], [9.44789, 4.910898, 5.839234], [2.561047, 0.408612, 6.09086], [8.181204, 8.390331, 5.116706], [2.205728, 3.148811, 5.496903], [3.636382, 0.004249, 15.123555], [5.852883, 6.123169, 14.909508], [2.96768, 2.873679, 15.830188], [5.71149, -1.541955, 15.53387], [3.359129, 5.687898, 16.432561], [5.611035, 1.207518, 16.413584], [3.317508, -2.037172, 17.186132], [5.461755, 4.081496, 16.889065], [3.273865, 0.77969, 17.960421], [5.653455, -3.683186, 17.654527], [3.199643, 3.657017, 18.549152], [5.588732, -0.863449, 18.393813], [3.313977, -4.0896, 19.264811], [5.580348, 2.039911, 19.090106], [5.821453, 3.666568, 0.463854], [8.091064, 9.799365, 0.257077], [5.805455, 6.571031, 1.157445], [8.168114, 2.05679, 0.956698], [5.752428, 9.368392, 1.881449], [8.117605, 4.943239, 1.564337], [5.927838, 1.616102, 2.656188], [8.079782, 7.729113, 2.363626], [5.790274, 4.514835, 3.147729], [8.024443, -0.007169, 3.110255], [5.68653, 7.276586, 4.020107], [8.354767, 2.886324, 3.707633], [5.546424, -0.410391, 4.653459], [7.749718, 5.714711, 4.443061], [4.595861, 2.634342, 14.116602], [7.847096, -2.685847, 14.457162], [4.190427, 5.317558, 13.441596], [6.575174, 0.816844, 13.729424], [4.876208, -2.413831, 12.813655], [6.756487, 3.767369, 13.103486], [4.469612, 0.414353, 12.166697], [6.808009, 6.495139, 12.132178], [4.507413, 3.338445, 11.392798], [7.00303, -1.228151, 11.787035], [4.491975, 6.098657, 10.536315], [6.800151, 1.67414, 11.030024], [4.608242, -1.646155, 10.127439], [6.88092, 4.454253, 10.164998], [4.517574, 1.260173, 9.405061], [6.781989, 7.365218, 9.442911], [4.591743, 4.030022, 8.533959], [6.898068, -0.385573, 9.019251], [4.38561, 6.951235, 7.785773], [6.893854, 2.374741, 8.168988], [4.581636, -0.783608, 7.434707], [6.920149, 5.303775, 7.409534], [4.645701, 1.927227, 6.48403], [6.509515, 8.13218, 6.747974], [4.820718, 4.902012, 5.83998], [7.212328, 0.398568, 6.107221], [3.54894, 8.398862, 5.113661], [6.780492, 3.090998, 5.45229]]}, "relaxed_by_dft_angstrom": {"symbols": ["Ti", "Ti", "Ti", "Ti", "Ti", "Ti", "Ti", "Ti", "Ti", "Ti", "Ti", "Ti", "Ti", "Ti", "Ti", "Ti", "Ti", "Ti", "Ti", "Ti", "Zr", "Ti", "Ti", "Ti", "Ti", "Ti", "Ti", "Ti", "Ti", "Ti", "Ti", "Ti", "Ti", "Ti", "Ti", "Ti", "Ti", "Ti", "Ti", "Ti", "Ti", "Ti", "Ti", "Ti", "Ti", "Ti", "Ti", "Ti", "Ti", "Ti", "Ti", "Ti", "Ti", "Ti", "Ti", "Ti", "Ti", "Ti", "Ti", "Ti", "Ti", "Ti", "Ti", "Ti", "Ti", "Ti", "Ti", "Ti", "Ti", "Ti", "Ti", "Ti", "Ti", "Ti", "Ti", "Ti", "Ti", "Ti", "Ti", "Ti", "Ti", "Ti", "Ti", "Ti", "Ti", "Ti", "Ti", "Ti", "Ti", "Ti", "Ti", "Ti", "Ti", "Ti", "Ti", "Ti", "Ti", "Ti", "Ti", "Ti", "Ti", "Ti", "Ti", "Ti", "Ti", "Ti", "Ti", "Ti", "Ti", "Ti", "Ti", "Ti"], "cell": [[9.2738, 0.0, 0.0], [0.0, 10.582654, 0.0], [2.086605, -4.938572, 19.524311]], "positions": [[8.263613, -0.001997, 15.131163], [10.488366, 6.118963, 14.909014], [7.608341, 2.864949, 15.838607], [10.344817, -1.548337, 15.519548], [7.994204, 5.674273, 16.432717], [10.244453, 1.201011, 16.409799], [7.951528, -2.044482, 17.184859], [10.102134, 4.074491, 16.8878], [7.914881, 0.767486, 17.978381], [10.283743, -3.683627, 17.648131], [7.837668, 3.652007, 18.553558], [10.223022, -0.87689, 18.376257], [7.944808, -4.101481, 19.280178], [10.224648, 2.041593, 19.083648], [1.178106, 3.683495, 0.426717], [3.44751, 9.796258, 0.251143], [1.180069, 6.573941, 1.148008], [3.579912, 2.053126, 0.954099], [1.113399, 9.360161, 1.878531], [3.491099, 4.913823, 1.561734], [1.316175, 1.658842, 2.743629], [3.441622, 7.719789, 2.350102], [1.136826, 4.564921, 3.144082], [3.447371, -0.019156, 3.112153], [1.042004, 7.264221, 4.03177], [3.870057, 2.861837, 3.786739], [0.887889, -0.480754, 4.685708], [3.123621, 5.723963, 4.435377], [9.232916, 2.630956, 14.118054], [3.208108, -2.68922, 14.45017], [8.829816, 5.315129, 13.438593], [1.937471, 0.815912, 13.729504], [9.504337, -2.418886, 12.808781], [2.117711, 3.768707, 13.110887], [9.103376, 0.411127, 12.172485], [2.167113, 6.493911, 12.13517], [9.141847, 3.3397, 11.392809], [2.362957, -1.230706, 11.788243], [9.126011, 6.103883, 10.539355], [2.152891, 1.677037, 11.039329], [9.240224, -1.639453, 10.12335], [2.242658, 4.456841, 10.172824], [9.143925, 1.258559, 9.405196], [2.145545, 7.371521, 9.447575], [9.231753, 4.046258, 8.527752], [2.262284, -0.377877, 9.027978], [9.021235, 6.954556, 7.780321], [2.234265, 2.369788, 8.185233], [9.216037, -0.760912, 7.442944], [2.287427, 5.322752, 7.41132], [9.282165, 1.963209, 6.428834], [1.881928, 8.139924, 6.75657], [9.468575, 4.917548, 5.825308], [2.57229, 0.414627, 6.093949], [8.175955, 8.388294, 5.122962], [2.218329, 3.154148, 5.502475], [3.627915, -0.001373, 15.126282], [5.852725, 6.118379, 14.910089], [2.96958, 2.866435, 15.837301], [5.710473, -1.546747, 15.518865], [3.35703, 5.679102, 16.432102], [5.61222, 1.198131, 16.411199], [3.318098, -2.03974, 17.177313], [5.463356, 4.072971, 16.886511], [3.276586, 0.770934, 17.969272], [5.654992, -3.687225, 17.64889], [3.203577, 3.655376, 18.553553], [5.593559, -0.874452, 18.382956], [3.306107, -4.088455, 19.259214], [5.583621, 2.037606, 19.083882], [5.823562, 3.66155, 0.453079], [8.085327, 9.792163, 0.250458], [5.812463, 6.577007, 1.147148], [8.170559, 2.047345, 0.962111], [5.749525, 9.372281, 1.871743], [8.128386, 4.933114, 1.557146], [5.930068, 1.614928, 2.648131], [8.084191, 7.727796, 2.352576], [5.79794, 4.526761, 3.128703], [8.023691, -0.0245, 3.102355], [5.686558, 7.289484, 4.006632], [8.345225, 2.879963, 3.724475], [5.53642, -0.389006, 4.664588], [7.736466, 5.714158, 4.439115], [4.596533, 2.632822, 14.122479], [7.844937, -2.690761, 14.453418], [4.193189, 5.315565, 13.439649], [6.575482, 0.816232, 13.728311], [4.869661, -2.417892, 12.810367], [6.755929, 3.768056, 13.112666], [4.465486, 0.411918, 12.173033], [6.803651, 6.492565, 12.134032], [4.507312, 3.337213, 11.400649], [6.998738, -1.229672, 11.785669], [4.489454, 6.101353, 10.539151], [6.794965, 1.67154, 11.037993], [4.605423, -1.644566, 10.127741], [6.87864, 4.454252, 10.168478], [4.506765, 1.265561, 9.417081], [6.784744, 7.366626, 9.44513], [4.591653, 4.032329, 8.529331], [6.890035, -0.382333, 9.016131], [4.391788, 6.956291, 7.793296], [6.893302, 2.366725, 8.182798], [4.57132, -0.774601, 7.435395], [6.920918, 5.305892, 7.409319], [4.648106, 1.934653, 6.516732], [6.507992, 8.136634, 6.743574], [4.835911, 4.935324, 5.827182], [7.231243, 0.410476, 6.084286], [3.54949, 8.407247, 5.106119], [6.774579, 3.111302, 5.470105]]}}, {"cell": "Σ13(31-40) tilt boundary with one Zr", "site": "in place of one Ti, 0.1 Å from site 17, 12 neighbours at 2.71–3.15 Å and the next at 3.99", "energy_from_the_grain_eV": -0.032, "k_mesh": [4, 3, 2], "energy_eV": -282169.3429454355, "stress_GPa": [[-3.52, -0.0996, -0.1225], [-0.0996, -0.6613, -0.0598], [-0.1225, -0.0598, -1.2726]], "total_site_moment_bohr_magnetons": 0.0, "start_made_by": "relaxation in the learned potential PET-MAD", "start_angstrom": {"symbols": ["Ti", "Ti", "Ti", "Ti", "Zr", "Ti", "Ti", "Ti", "Ti", "Ti", "Ti", "Ti", "Ti", "Ti", "Ti", "Ti", "Ti", "Ti", "Ti", "Ti", "Ti", "Ti", "Ti", "Ti", "Ti", "Ti", "Ti", "Ti", "Ti", "Ti", "Ti", "Ti", "Ti", "Ti", "Ti", "Ti", "Ti", "Ti", "Ti", "Ti", "Ti", "Ti", "Ti", "Ti", "Ti", "Ti", "Ti", "Ti", "Ti", "Ti", "Ti", "Ti", "Ti", "Ti", "Ti", "Ti", "Ti", "Ti", "Ti", "Ti", "Ti", "Ti", "Ti", "Ti", "Ti", "Ti", "Ti", "Ti", "Ti", "Ti", "Ti", "Ti", "Ti", "Ti", "Ti", "Ti", "Ti", "Ti", "Ti", "Ti", "Ti", "Ti", "Ti", "Ti", "Ti", "Ti", "Ti", "Ti", "Ti", "Ti", "Ti", "Ti", "Ti", "Ti", "Ti", "Ti", "Ti", "Ti", "Ti", "Ti", "Ti", "Ti", "Ti", "Ti", "Ti", "Ti", "Ti", "Ti", "Ti", "Ti", "Ti", "Ti"], "cell": [[9.2738, 0.0, 0.0], [0.0, 10.582654, 0.0], [2.086605, -4.938572, 19.524311]], "positions": [[8.286318, 0.003773, 15.116703], [10.5556, 6.080106, 14.86745], [7.591328, 2.804883, 15.848528], [10.330309, -1.596786, 15.553474], [8.00344, 5.69403, 16.409258], [10.248014, 1.167491, 16.415839], [7.947385, -1.983007, 17.217951], [10.139606, 4.031827, 16.924432], [7.910703, 0.772757, 18.004589], [10.319955, -3.647609, 17.694428], [7.837518, 3.623263, 18.601547], [10.226138, -0.874105, 18.414096], [7.949969, -4.065711, 19.345165], [10.220132, 2.040793, 19.100647], [1.175295, 3.666303, 0.473955], [3.453736, 9.803696, 0.243087], [1.171091, 6.578088, 1.168879], [3.557364, 2.055546, 1.01565], [1.109406, 9.398079, 1.893239], [3.480272, 4.943085, 1.589722], [1.302741, 1.644148, 2.691913], [3.440801, 7.75757, 2.360373], [1.148841, 4.512935, 3.148957], [3.405255, 0.035985, 3.109169], [1.048256, 7.261499, 4.021446], [3.794398, 2.84948, 3.726839], [0.904347, -0.411171, 4.63974], [3.132131, 5.72185, 4.429779], [9.235721, 2.644901, 14.133564], [3.213176, -2.699068, 14.452564], [8.866942, 5.32751, 13.362603], [1.922915, 0.792003, 13.732897], [9.521195, -2.408153, 12.804969], [2.13049, 3.730618, 13.087951], [9.10447, 0.415826, 12.154211], [2.165382, 6.487767, 12.120496], [9.142787, 3.322837, 11.383839], [2.365396, -1.233377, 11.769434], [9.12503, 6.108378, 10.513105], [2.164511, 1.665969, 11.017057], [9.245487, -1.644449, 10.109349], [2.240236, 4.448851, 10.165019], [9.150513, 1.256799, 9.388714], [2.147085, 7.363913, 9.422384], [9.232185, 4.03659, 8.526095], [2.26547, -0.385998, 9.007076], [9.02023, 6.95177, 7.75829], [2.248701, 2.377937, 8.161317], [9.227005, -0.780412, 7.418863], [2.285904, 5.303125, 7.39625], [9.275533, 1.941602, 6.451778], [1.8783, 8.132107, 6.731791], [9.45572, 4.898539, 5.830919], [2.566069, 0.402665, 6.10466], [8.182834, 8.410741, 5.091747], [2.163661, 3.092158, 5.443958], [3.628903, -0.007159, 15.121533], [5.787128, 6.153409, 14.893237], [2.973758, 2.853594, 15.838211], [5.706523, -1.546746, 15.543442], [3.352358, 5.67963, 16.473532], [5.608751, 1.173177, 16.422214], [3.318976, -2.024799, 17.198208], [5.447077, 4.052819, 16.90108], [3.273232, 0.779332, 17.985851], [5.624509, -3.651399, 17.690866], [3.205619, 3.653876, 18.583831], [5.577751, -0.868673, 18.423685], [3.313564, -4.081978, 19.322918], [5.577604, 2.042927, 19.097003], [5.814419, 3.66979, 0.484437], [8.084374, 9.802781, 0.24308], [5.805557, 6.579951, 1.176344], [8.199396, 2.054774, 1.016553], [5.746324, 9.396314, 1.903707], [8.119276, 4.945005, 1.587466], [5.938704, 1.644394, 2.690364], [8.08026, 7.755697, 2.359954], [5.786684, 4.515197, 3.153733], [8.04195, 0.035176, 3.110423], [5.684877, 7.262719, 4.025516], [8.429826, 2.850106, 3.725749], [5.539961, -0.407639, 4.643539], [7.768216, 5.722456, 4.431451], [4.606306, 2.624483, 14.123611], [7.813679, -2.643626, 14.405612], [4.168435, 5.308813, 13.439714], [6.573517, 0.810463, 13.724095], [4.873841, -2.407789, 12.808071], [6.761728, 3.775137, 13.115775], [4.460267, 0.421585, 12.162057], [6.801134, 6.504855, 12.113661], [4.515492, 3.339467, 11.385958], [6.997315, -1.221487, 11.760251], [4.489238, 6.100926, 10.525462], [6.796153, 1.676229, 11.023083], [4.607662, -1.642934, 10.114065], [6.882931, 4.459528, 10.166178], [4.515727, 1.258053, 9.390471], [6.778008, 7.364194, 9.420112], [4.595609, 4.039866, 8.532815], [6.901658, -0.383035, 9.00419], [4.382686, 6.951221, 7.760532], [6.884279, 2.381897, 8.163717], [4.588039, -0.781489, 7.421815], [6.923151, 5.303594, 7.395688], [4.638706, 1.942633, 6.453884], [6.515789, 8.133067, 6.733149], [4.817866, 4.897693, 5.834114], [7.203466, 0.403649, 6.105981], [3.545617, 8.410816, 5.092722], [6.801337, 3.091995, 5.444771]]}, "relaxed_by_dft_angstrom": {"symbols": ["Ti", "Ti", "Ti", "Ti", "Zr", "Ti", "Ti", "Ti", "Ti", "Ti", "Ti", "Ti", "Ti", "Ti", "Ti", "Ti", "Ti", "Ti", "Ti", "Ti", "Ti", "Ti", "Ti", "Ti", "Ti", "Ti", "Ti", "Ti", "Ti", "Ti", "Ti", "Ti", "Ti", "Ti", "Ti", "Ti", "Ti", "Ti", "Ti", "Ti", "Ti", "Ti", "Ti", "Ti", "Ti", "Ti", "Ti", "Ti", "Ti", "Ti", "Ti", "Ti", "Ti", "Ti", "Ti", "Ti", "Ti", "Ti", "Ti", "Ti", "Ti", "Ti", "Ti", "Ti", "Ti", "Ti", "Ti", "Ti", "Ti", "Ti", "Ti", "Ti", "Ti", "Ti", "Ti", "Ti", "Ti", "Ti", "Ti", "Ti", "Ti", "Ti", "Ti", "Ti", "Ti", "Ti", "Ti", "Ti", "Ti", "Ti", "Ti", "Ti", "Ti", "Ti", "Ti", "Ti", "Ti", "Ti", "Ti", "Ti", "Ti", "Ti", "Ti", "Ti", "Ti", "Ti", "Ti", "Ti", "Ti", "Ti", "Ti", "Ti"], "cell": [[9.2738, 0.0, 0.0], [0.0, 10.582654, 0.0], [2.086605, -4.938572, 19.524311]], "positions": [[8.291814, -0.000852, 15.123163], [10.570678, 6.091275, 14.851718], [7.599143, 2.799975, 15.85369], [10.342242, -1.592534, 15.551791], [8.00323, 5.689318, 16.378109], [10.246255, 1.179056, 16.422479], [7.951444, -1.98479, 17.225278], [10.134748, 4.042125, 16.896365], [7.907099, 0.769783, 18.011577], [10.308478, -3.655135, 17.703386], [7.839531, 3.647868, 18.588467], [10.2303, -0.866106, 18.407906], [7.940593, -4.063182, 19.344173], [10.218149, 2.048532, 19.101412], [1.174585, 3.670481, 0.479425], [3.445618, 9.797388, 0.257734], [1.172601, 6.588332, 1.169441], [3.552704, 2.062424, 1.011127], [1.106183, 9.392575, 1.899943], [3.483182, 4.946765, 1.579959], [1.294687, 1.64454, 2.687329], [3.443784, 7.753069, 2.367436], [1.149324, 4.517379, 3.146871], [3.402319, 0.032788, 3.107214], [1.047446, 7.261652, 4.029591], [3.78403, 2.852057, 3.725843], [0.899666, -0.404924, 4.644408], [3.126915, 5.71937, 4.432311], [9.235676, 2.636749, 14.127982], [3.221502, -2.695531, 14.462448], [8.868064, 5.318318, 13.374354], [1.923489, 0.792195, 13.733199], [9.52836, -2.41284, 12.81288], [2.124815, 3.735159, 13.077578], [9.103945, 0.413106, 12.158571], [2.180731, 6.498422, 12.111275], [9.140176, 3.321853, 11.379354], [2.363649, -1.231243, 11.76585], [9.129959, 6.108783, 10.522574], [2.162854, 1.667908, 11.016487], [9.247883, -1.645937, 10.105011], [2.243735, 4.447755, 10.162536], [9.146592, 1.256893, 9.389736], [2.1506, 7.360744, 9.421888], [9.23369, 4.040915, 8.523955], [2.264201, -0.385996, 9.006177], [9.026865, 6.952646, 7.762613], [2.247748, 2.376292, 8.162062], [9.222801, -0.773372, 7.418232], [2.28818, 5.302905, 7.394534], [9.276227, 1.948774, 6.449351], [1.884499, 8.135376, 6.737934], [9.456339, 4.904164, 5.829677], [2.569629, 0.405787, 6.101829], [8.183591, 8.413578, 5.094763], [2.16265, 3.093692, 5.442853], [3.631607, -0.011805, 15.133096], [5.778115, 6.132817, 14.889411], [2.973212, 2.857146, 15.832227], [5.711918, -1.567327, 15.54441], [3.349665, 5.6785, 16.478243], [5.608098, 1.16285, 16.419809], [3.322872, -2.023572, 17.207299], [5.442011, 4.031745, 16.908406], [3.272867, 0.77992, 17.995333], [5.621502, -3.670823, 17.698363], [3.203398, 3.66445, 18.580925], [5.579732, -0.86833, 18.419635], [3.305399, -4.08046, 19.33642], [5.57679, 2.04967, 19.099793], [5.815113, 3.674682, 0.485146], [8.081337, 9.80336, 0.252731], [5.808426, 6.593438, 1.174259], [8.197654, 2.060932, 1.010367], [5.743344, 9.395025, 1.90261], [8.121762, 4.949526, 1.580044], [5.930504, 1.64717, 2.68193], [8.081343, 7.754872, 2.364964], [5.785679, 4.521687, 3.150644], [8.037976, 0.034039, 3.104221], [5.684389, 7.265797, 4.031649], [8.418761, 2.85197, 3.724065], [5.537258, -0.400842, 4.645838], [7.762994, 5.720982, 4.433203], [4.601263, 2.616706, 14.118745], [7.817613, -2.639913, 14.393487], [4.175645, 5.309709, 13.423752], [6.568167, 0.791824, 13.728204], [4.874426, -2.414649, 12.807084], [6.757937, 3.763634, 13.115453], [4.462862, 0.415004, 12.164264], [6.80795, 6.492, 12.122187], [4.512639, 3.334351, 11.382469], [7.002518, -1.236782, 11.761018], [4.492533, 6.101426, 10.521266], [6.793096, 1.668644, 11.026856], [4.60618, -1.64408, 10.111738], [6.883967, 4.455441, 10.166692], [4.512897, 1.258785, 9.388949], [6.78124, 7.362125, 9.425816], [4.597154, 4.041763, 8.52851], [6.899062, -0.385359, 9.007615], [4.390502, 6.953317, 7.759104], [6.885133, 2.379171, 8.167436], [4.586103, -0.775068, 7.419661], [6.924718, 5.303327, 7.397508], [4.640231, 1.948997, 6.452425], [6.524521, 8.135286, 6.739391], [4.819568, 4.901969, 5.831735], [7.205221, 0.406426, 6.105233], [3.546554, 8.411926, 5.096688], [6.799888, 3.09476, 5.445056]]}}, {"cell": "clean (10-11) twin boundary", "k_mesh": [4, 6, 1], "energy_eV": -210366.14538684112, "stress_GPa": [[1.9174, 0.0083, -0.1148], [0.0083, -0.379, 0.297], [-0.1148, 0.297, -0.4918]], "total_site_moment_bohr_magnetons": 0.0, "start_made_by": "relaxation in the learned potential PET-MAD", "start_angstrom": {"symbols": ["Ti", "Ti", "Ti", "Ti", "Ti", "Ti", "Ti", "Ti", "Ti", "Ti", "Ti", "Ti", "Ti", "Ti", "Ti", "Ti", "Ti", "Ti", "Ti", "Ti", "Ti", "Ti", "Ti", "Ti", "Ti", "Ti", "Ti", "Ti", "Ti", "Ti", "Ti", "Ti", "Ti", "Ti", "Ti", "Ti", "Ti", "Ti", "Ti", "Ti", "Ti", "Ti", "Ti", "Ti", "Ti", "Ti", "Ti", "Ti", "Ti", "Ti", "Ti", "Ti", "Ti", "Ti", "Ti", "Ti", "Ti", "Ti", "Ti", "Ti", "Ti", "Ti", "Ti", "Ti", "Ti", "Ti", "Ti", "Ti", "Ti", "Ti", "Ti", "Ti", "Ti", "Ti", "Ti", "Ti", "Ti", "Ti", "Ti", "Ti", "Ti", "Ti", "Ti", "Ti"], "cell": [[8.8053, -0.0, 0.0], [-1.46755, 5.287906, 0.0], [-0.073378, 0.969449, 31.313173]], "positions": [[3.486124, 5.436102, 23.640529], [3.490704, 1.723911, 25.576501], [2.013436, 4.234139, 25.853377], [0.542851, 2.951038, 27.968863], [3.483304, 5.728514, 27.950425], [2.016021, 4.259084, 30.094539], [0.551189, 1.717879, 30.318815], [3.560421, 4.540173, 1.024664], [2.095589, 1.998968, 1.24894], [0.628306, 0.529538, 3.393053], [3.568759, 3.307015, 3.374616], [2.098174, 2.023913, 5.490102], [3.556006, 4.534141, 5.766978], [0.625486, 0.82195, 7.702949], [2.029194, 2.969499, 23.308551], [0.556047, 1.35005, 21.420337], [3.504996, 4.187497, 21.060325], [2.030999, 2.549173, 19.199311], [2.048123, 5.394744, 18.825165], [3.50841, 3.748591, 16.974285], [2.059592, 1.309107, 16.595718], [2.052018, 4.948945, 14.74776], [0.6032, 2.509461, 14.369194], [2.063487, 0.863308, 12.518314], [2.080611, 3.708879, 12.144168], [0.606614, 2.070555, 10.283154], [3.555563, 4.908002, 9.923141], [2.082416, 3.288553, 8.034928], [6.421224, 5.436102, 23.640529], [6.425804, 1.723911, 25.576501], [4.948536, 4.234139, 25.853377], [3.477951, 2.951038, 27.968863], [6.418404, 5.728514, 27.950425], [4.951121, 4.259084, 30.094539], [3.486289, 1.717879, 30.318815], [6.495521, 4.540173, 1.024664], [5.030689, 1.998968, 1.24894], [3.563406, 0.529538, 3.393053], [6.503859, 3.307015, 3.374616], [5.033274, 2.023913, 5.490102], [6.491106, 4.534141, 5.766978], [3.560586, 0.82195, 7.702949], [4.964294, 2.969499, 23.308551], [3.491147, 1.35005, 21.420337], [6.440096, 4.187497, 21.060325], [4.966099, 2.549173, 19.199311], [4.983223, 5.394744, 18.825165], [6.44351, 3.748591, 16.974285], [4.994692, 1.309107, 16.595718], [4.987118, 4.948945, 14.74776], [3.5383, 2.509461, 14.369194], [4.998587, 0.863308, 12.518314], [5.015711, 3.708879, 12.144168], [3.541714, 2.070555, 10.283154], [6.490663, 4.908002, 9.923141], [5.017516, 3.288553, 8.034928], [0.551024, 5.436102, 23.640529], [0.555604, 1.723911, 25.576501], [-0.921664, 4.234139, 25.853377], [6.413051, 2.951038, 27.968863], [0.548204, 5.728514, 27.950425], [-0.919079, 4.259084, 30.094539], [6.421389, 1.717879, 30.318815], [0.625321, 4.540173, 1.024664], [7.965789, 1.998968, 1.24894], [6.498506, 0.529538, 3.393053], [0.633659, 3.307015, 3.374616], [7.968374, 2.023913, 5.490102], [0.620906, 4.534141, 5.766978], [6.495686, 0.82195, 7.702949], [7.899394, 2.969499, 23.308551], [6.426247, 1.35005, 21.420337], [0.569896, 4.187497, 21.060325], [7.901199, 2.549173, 19.199311], [-0.886977, 5.394744, 18.825165], [0.57331, 3.748591, 16.974285], [7.929792, 1.309107, 16.595718], [-0.883082, 4.948945, 14.74776], [6.4734, 2.509461, 14.369194], [7.933687, 0.863308, 12.518314], [-0.854489, 3.708879, 12.144168], [6.476814, 2.070555, 10.283154], [0.620463, 4.908002, 9.923141], [-0.852684, 3.288553, 8.034928]]}, "relaxed_by_dft_angstrom": {"symbols": ["Ti", "Ti", "Ti", "Ti", "Ti", "Ti", "Ti", "Ti", "Ti", "Ti", "Ti", "Ti", "Ti", "Ti", "Ti", "Ti", "Ti", "Ti", "Ti", "Ti", "Ti", "Ti", "Ti", "Ti", "Ti", "Ti", "Ti", "Ti", "Ti", "Ti", "Ti", "Ti", "Ti", "Ti", "Ti", "Ti", "Ti", "Ti", "Ti", "Ti", "Ti", "Ti", "Ti", "Ti", "Ti", "Ti", "Ti", "Ti", "Ti", "Ti", "Ti", "Ti", "Ti", "Ti", "Ti", "Ti", "Ti", "Ti", "Ti", "Ti", "Ti", "Ti", "Ti", "Ti", "Ti", "Ti", "Ti", "Ti", "Ti", "Ti", "Ti", "Ti", "Ti", "Ti", "Ti", "Ti", "Ti", "Ti", "Ti", "Ti", "Ti", "Ti", "Ti", "Ti"], "cell": [[8.8053, 0.0, 0.0], [-1.46755, 5.287906, 0.0], [-0.073378, 0.969449, 31.313173]], "positions": [[3.495286, 5.414456, 23.63594], [3.494652, 1.707471, 25.536297], [2.023453, 4.215751, 25.852533], [0.554068, 2.956346, 27.962268], [3.489871, 5.748814, 27.931642], [2.02027, 4.261156, 30.074581], [0.552258, 1.728696, 30.354635], [3.559352, 4.529356, 0.988843], [2.09134, 1.996896, 1.268897], [0.621739, 0.509238, 3.411836], [3.557542, 3.301706, 3.381211], [2.088157, 2.042301, 5.490946], [3.552058, 4.550581, 5.807181], [0.616324, 0.843596, 7.707539], [2.031868, 2.946477, 23.2965], [0.565775, 1.336462, 21.414758], [3.506016, 4.17412, 21.056302], [2.039961, 2.541914, 19.194436], [2.046486, 5.387071, 18.822816], [3.515363, 3.746804, 16.9704], [2.055124, 1.305577, 16.597514], [2.056486, 4.952475, 14.745965], [0.596247, 2.511248, 14.373079], [2.065124, 0.870981, 12.520663], [2.071649, 3.716138, 12.149042], [0.605594, 2.083932, 10.287177], [3.545835, 4.92159, 9.92872], [2.079742, 3.311575, 8.046978], [6.430386, 5.414456, 23.63594], [6.429752, 1.707471, 25.536297], [4.958553, 4.215751, 25.852533], [3.489168, 2.956346, 27.962268], [6.424971, 5.748814, 27.931642], [4.95537, 4.261156, 30.074581], [3.487358, 1.728696, 30.354635], [6.494452, 4.529356, 0.988843], [5.02644, 1.996896, 1.268897], [3.556839, 0.509238, 3.411836], [6.492642, 3.301706, 3.381211], [5.023257, 2.042301, 5.490946], [6.487158, 4.550581, 5.807181], [3.551424, 0.843596, 7.707539], [4.966968, 2.946477, 23.2965], [3.500875, 1.336462, 21.414758], [6.441116, 4.17412, 21.056302], [4.975061, 2.541914, 19.194436], [4.981586, 5.387071, 18.822816], [6.450463, 3.746804, 16.9704], [4.990224, 1.305577, 16.597514], [4.991586, 4.952475, 14.745965], [3.531347, 2.511248, 14.373079], [5.000224, 0.870981, 12.520663], [5.006749, 3.716138, 12.149042], [3.540694, 2.083932, 10.287177], [6.480935, 4.92159, 9.92872], [5.014842, 3.311575, 8.046978], [0.560186, 5.414456, 23.63594], [0.559552, 1.707471, 25.536297], [-0.911647, 4.215751, 25.852533], [6.424268, 2.956346, 27.962268], [0.554771, 5.748814, 27.931642], [-0.91483, 4.261156, 30.074581], [6.422458, 1.728696, 30.354635], [0.624252, 4.529356, 0.988843], [7.96154, 1.996896, 1.268897], [6.491939, 0.509238, 3.411836], [0.622442, 3.301706, 3.381211], [7.958357, 2.042301, 5.490946], [0.616958, 4.550581, 5.807181], [6.486524, 0.843596, 7.707539], [7.902068, 2.946477, 23.2965], [6.435975, 1.336462, 21.414758], [0.570916, 4.17412, 21.056302], [7.910161, 2.541914, 19.194436], [-0.888614, 5.387071, 18.822816], [0.580263, 3.746804, 16.9704], [7.925324, 1.305577, 16.597514], [-0.878614, 4.952475, 14.745965], [6.466447, 2.511248, 14.373079], [7.935324, 0.870981, 12.520663], [-0.863451, 3.716138, 12.149042], [6.475794, 2.083932, 10.287177], [0.610735, 4.92159, 9.92872], [-0.855358, 3.311575, 8.046978]]}}, {"cell": "(10-11) twin boundary with one Zr", "site": "in place of one Ti, 0.0 Å from site 1, with like sites only 2.94 Å apart, 13 neighbours at 2.82–3.17 Å and the next at 4.03", "energy_from_the_grain_eV": -0.18, "k_mesh": [4, 6, 1], "energy_eV": -212056.72603098815, "stress_GPa": [[1.2617, 0.0068, -0.1122], [0.0068, -0.8466, 0.291], [-0.1122, 0.291, -0.8854]], "total_site_moment_bohr_magnetons": 0.0, "start_made_by": "relaxation in the learned potential PET-MAD", "start_angstrom": {"symbols": ["Ti", "Ti", "Ti", "Ti", "Ti", "Ti", "Ti", "Ti", "Ti", "Ti", "Ti", "Ti", "Ti", "Ti", "Ti", "Ti", "Ti", "Ti", "Ti", "Ti", "Ti", "Ti", "Ti", "Ti", "Ti", "Ti", "Ti", "Ti", "Ti", "Ti", "Ti", "Ti", "Ti", "Ti", "Ti", "Ti", "Ti", "Ti", "Ti", "Ti", "Ti", "Ti", "Ti", "Ti", "Ti", "Ti", "Ti", "Ti", "Ti", "Ti", "Ti", "Ti", "Ti", "Ti", "Ti", "Ti", "Ti", "Ti", "Ti", "Ti", "Zr", "Ti", "Ti", "Ti", "Ti", "Ti", "Ti", "Ti", "Ti", "Ti", "Ti", "Ti", "Ti", "Ti", "Ti", "Ti", "Ti", "Ti", "Ti", "Ti", "Ti", "Ti", "Ti", "Ti"], "cell": [[8.8053, 0.0, 0.0], [-1.46755, 5.287906, 0.0], [-0.073378, 0.969449, 31.313173]], "positions": [[3.498612, 5.413374, 23.606599], [3.527365, 1.714892, 25.499428], [2.062273, 4.183999, 25.811887], [0.508924, 2.935396, 27.964735], [3.540171, 5.782336, 27.93388], [2.058827, 4.232304, 30.130479], [0.525251, 1.747333, 30.418021], [3.562551, 4.533738, 1.034839], [2.099937, 1.988244, 1.317264], [0.627488, 0.508263, 3.448158], [3.561405, 3.301497, 3.413786], [2.090644, 2.044212, 5.512448], [3.555635, 4.549358, 5.835168], [0.620392, 0.845845, 7.725948], [2.038496, 2.941283, 23.263368], [0.570973, 1.331008, 21.39958], [3.512215, 4.17069, 21.032327], [2.041677, 2.53856, 19.184837], [2.048587, 5.385447, 18.80922], [3.514921, 3.745167, 16.962337], [2.057537, 1.305542, 16.589919], [2.056779, 4.951643, 14.745382], [0.5989, 2.512351, 14.371289], [2.066513, 0.870686, 12.527412], [2.07409, 3.718193, 12.153215], [0.607601, 2.08442, 10.30091], [3.548108, 4.924665, 9.940488], [2.082544, 3.311444, 8.066674], [6.427504, 5.416063, 23.593732], [6.436153, 1.705412, 25.529833], [4.961461, 4.219006, 25.830257], [3.514112, 3.024165, 27.972445], [6.380226, 5.755466, 27.937873], [4.958888, 4.265727, 30.11091], [3.522574, 1.735365, 30.401526], [6.499206, 4.531146, 1.042754], [5.03535, 2.000091, 1.295204], [3.568101, 0.508704, 3.446589], [6.488406, 3.304566, 3.421294], [5.025632, 2.042653, 5.520964], [6.490382, 4.550133, 5.840696], [3.553959, 0.845323, 7.726391], [4.976484, 2.945917, 23.276601], [3.505072, 1.331353, 21.400115], [6.438109, 4.175339, 21.023551], [4.974547, 2.539057, 19.175352], [4.981767, 5.387305, 18.800683], [6.452829, 3.744055, 16.96412], [4.990361, 1.306176, 16.584929], [4.993197, 4.950681, 14.746536], [3.532546, 2.512616, 14.369662], [5.001882, 0.870653, 12.528689], [5.009268, 3.718702, 12.15289], [3.541949, 2.083984, 10.301367], [6.484495, 4.923983, 9.939357], [5.016689, 3.311323, 8.07097], [0.564276, 5.400204, 23.635157], [0.528124, 1.727422, 25.474461], [-0.953308, 4.202282, 25.785848], [6.437856, 2.99759, 27.970325], [0.557908, 5.750377, 27.926711], [-0.95048, 4.24761, 30.15269], [6.428448, 1.728931, 30.374795], [0.629397, 4.51508, 1.002957], [7.956354, 1.993234, 1.317001], [6.492941, 0.510954, 3.451946], [0.623293, 3.307402, 3.409317], [7.962827, 2.043444, 5.513501], [0.619762, 4.551148, 5.831846], [6.489153, 0.846214, 7.726777], [7.893954, 2.946877, 23.254818], [6.432151, 1.336387, 21.384673], [0.574313, 4.173427, 21.037911], [7.914207, 2.53845, 19.183588], [-0.88529, 5.386924, 18.807682], [0.58215, 3.744726, 16.964902], [7.927885, 1.306399, 16.58832], [-0.877203, 4.951536, 14.74697], [6.469177, 2.512567, 14.370227], [7.937157, 0.870391, 12.527831], [-0.860543, 3.717918, 12.153887], [6.478738, 2.084085, 10.301907], [0.613423, 4.923644, 9.939844], [-0.851752, 3.311771, 8.067182]]}, "relaxed_by_dft_angstrom": {"symbols": ["Ti", "Ti", "Ti", "Ti", "Ti", "Ti", "Ti", "Ti", "Ti", "Ti", "Ti", "Ti", "Ti", "Ti", "Ti", "Ti", "Ti", "Ti", "Ti", "Ti", "Ti", "Ti", "Ti", "Ti", "Ti", "Ti", "Ti", "Ti", "Ti", "Ti", "Ti", "Ti", "Ti", "Ti", "Ti", "Ti", "Ti", "Ti", "Ti", "Ti", "Ti", "Ti", "Ti", "Ti", "Ti", "Ti", "Ti", "Ti", "Ti", "Ti", "Ti", "Ti", "Ti", "Ti", "Ti", "Ti", "Ti", "Ti", "Ti", "Ti", "Zr", "Ti", "Ti", "Ti", "Ti", "Ti", "Ti", "Ti", "Ti", "Ti", "Ti", "Ti", "Ti", "Ti", "Ti", "Ti", "Ti", "Ti", "Ti", "Ti", "Ti", "Ti", "Ti", "Ti"], "cell": [[8.8053, 0.0, 0.0], [-1.46755, 5.287906, 0.0], [-0.073378, 0.969449, 31.313173]], "positions": [[3.49937, 5.408723, 23.612105], [3.529066, 1.704685, 25.514863], [2.068839, 4.17777, 25.827876], [0.517571, 2.924552, 27.968769], [3.542673, 5.770919, 27.925183], [2.062651, 4.228386, 30.114766], [0.524699, 1.754318, 30.403968], [3.561004, 4.531066, 1.026881], [2.098169, 1.989024, 1.299804], [0.622494, 0.515486, 3.437306], [3.56021, 3.303528, 3.406497], [2.087254, 2.051361, 5.505803], [3.55143, 4.556515, 5.828377], [0.616028, 0.852289, 7.720995], [2.04147, 2.933723, 23.279418], [0.573124, 1.329136, 21.403198], [3.514599, 4.162915, 21.039954], [2.042022, 2.536609, 19.190408], [2.04946, 5.382042, 18.817041], [3.51814, 3.744352, 16.96766], [2.058425, 1.30468, 16.595461], [2.057033, 4.953226, 14.746292], [0.59709, 2.512925, 14.373431], [2.065412, 0.874947, 12.525825], [2.071235, 3.721434, 12.153662], [0.60442, 2.090369, 10.298192], [3.544442, 4.929828, 9.938706], [2.078571, 3.318761, 8.061646], [6.439691, 5.409703, 23.602745], [6.440679, 1.698704, 25.528061], [4.965777, 4.208135, 25.835548], [3.523027, 3.001967, 27.972675], [6.378163, 5.754175, 27.932586], [4.959067, 4.257492, 30.108981], [3.517254, 1.72931, 30.385576], [6.498141, 4.533983, 1.03395], [5.032159, 2.002459, 1.291339], [3.561531, 0.514243, 3.436088], [6.488666, 3.308682, 3.411153], [5.021704, 2.049948, 5.514459], [6.486174, 4.558741, 5.831177], [3.550418, 0.851657, 7.72128], [4.97845, 2.945844, 23.284486], [3.511221, 1.327235, 21.408846], [6.442229, 4.167835, 21.032866], [4.978794, 2.536527, 19.180328], [4.984295, 5.383052, 18.810959], [6.453671, 3.743941, 16.968927], [4.991234, 1.30344, 16.590008], [4.994429, 4.952677, 14.74785], [3.53078, 2.513758, 14.373525], [5.000287, 0.87516, 12.527902], [5.006142, 3.721514, 12.153489], [3.539269, 2.090165, 10.298462], [6.480989, 4.929493, 9.937453], [5.012923, 3.319746, 8.06499], [0.564857, 5.394764, 23.650342], [0.533127, 1.728167, 25.497899], [-0.948053, 4.202277, 25.800861], [6.435673, 2.9845, 27.970218], [0.562049, 5.745828, 27.931494], [-0.950162, 4.253618, 30.139465], [6.428879, 1.724622, 30.371402], [0.627708, 4.512385, 0.990253], [7.951291, 1.998983, 1.305198], [6.487141, 0.51822, 3.442908], [0.623856, 3.312905, 3.399415], [7.959131, 2.05223, 5.505615], [0.616397, 4.557761, 5.825191], [6.484865, 0.852898, 7.721598], [7.899656, 2.941197, 23.26815], [6.435272, 1.328954, 21.397704], [0.577262, 4.171661, 21.052275], [7.919171, 2.536235, 19.190806], [-0.882528, 5.382228, 18.814804], [0.584955, 3.744333, 16.966097], [7.927657, 1.304893, 16.594508], [-0.876491, 4.953174, 14.74872], [6.467913, 2.513423, 14.37401], [7.935537, 0.874878, 12.526358], [-0.863859, 3.721465, 12.154765], [6.475632, 2.090361, 10.299279], [0.609423, 4.929406, 9.937633], [-0.855941, 3.319324, 8.061194]]}}, {"cell": "(10-11) twin boundary with one Zr", "site": "in place of one Ti, 0.0 Å from site 4, with like sites only 2.94 Å apart, 12 neighbours at 2.79–3.16 Å and the next at 4.00", "energy_from_the_grain_eV": -0.082, "k_mesh": [4, 6, 1], "energy_eV": -212056.6261567173, "stress_GPa": [[1.346, 0.0035, -0.1102], [0.0035, -0.8266, 0.3165], [-0.1102, 0.3165, -0.9292]], "total_site_moment_bohr_magnetons": 0.0, "start_made_by": "relaxation in the learned potential PET-MAD", "start_angstrom": {"symbols": ["Ti", "Ti", "Ti", "Ti", "Ti", "Ti", "Ti", "Ti", "Ti", "Ti", "Ti", "Ti", "Ti", "Ti", "Ti", "Ti", "Ti", "Ti", "Ti", "Ti", "Ti", "Ti", "Ti", "Ti", "Ti", "Ti", "Ti", "Ti", "Ti", "Zr", "Ti", "Ti", "Ti", "Ti", "Ti", "Ti", "Ti", "Ti", "Ti", "Ti", "Ti", "Ti", "Ti", "Ti", "Ti", "Ti", "Ti", "Ti", "Ti", "Ti", "Ti", "Ti", "Ti", "Ti", "Ti", "Ti", "Ti", "Ti", "Ti", "Ti", "Ti", "Ti", "Ti", "Ti", "Ti", "Ti", "Ti", "Ti", "Ti", "Ti", "Ti", "Ti", "Ti", "Ti", "Ti", "Ti", "Ti", "Ti", "Ti", "Ti", "Ti", "Ti", "Ti", "Ti"], "cell": [[8.8053, 0.0, 0.0], [-1.46755, 5.287906, 0.0], [-0.073378, 0.969449, 31.313173]], "positions": [[3.46451, 5.402153, 23.578319], [3.44311, 1.713649, 25.522774], [2.037098, 4.252223, 25.857299], [0.542613, 2.959731, 27.955369], [3.49745, 5.731923, 28.013537], [2.021207, 4.246015, 30.1005], [0.552662, 1.730272, 30.374849], [3.55721, 4.527626, 1.022083], [2.094101, 1.99262, 1.296349], [0.62931, 0.508833, 3.440852], [3.553899, 3.302296, 3.406059], [2.090496, 2.042806, 5.510565], [3.555517, 4.548887, 5.827604], [0.619502, 0.844656, 7.719013], [2.040473, 2.946057, 23.278556], [0.567679, 1.337655, 21.385046], [3.502215, 4.173937, 21.017914], [2.038172, 2.540578, 19.168166], [2.045939, 5.387874, 18.792162], [3.519123, 3.74477, 16.958859], [2.056038, 1.306089, 16.577198], [2.058581, 4.950825, 14.740084], [0.597429, 2.512289, 14.361723], [2.067295, 0.869807, 12.521638], [2.074494, 3.717701, 12.146291], [0.607295, 2.083523, 10.294708], [3.54848, 4.923274, 9.933655], [2.082351, 3.310614, 8.061697], [6.466444, 5.387181, 23.602391], [6.440648, 1.701904, 25.566423], [4.923017, 4.190983, 25.865518], [3.490501, 2.948026, 27.96647], [6.430289, 5.747137, 28.018049], [4.957653, 4.259985, 30.123376], [3.493927, 1.719726, 30.382559], [6.501641, 4.530145, 1.025246], [5.024827, 1.99432, 1.310977], [3.560146, 0.508662, 3.440115], [6.491976, 3.303937, 3.410809], [5.026354, 2.041409, 5.508082], [6.489333, 4.548928, 5.831401], [3.554032, 0.844411, 7.718865], [4.945049, 2.960382, 23.247795], [3.503794, 1.337451, 21.37549], [6.446308, 4.169697, 21.027844], [4.979974, 2.538599, 19.176506], [4.985218, 5.38806, 18.805022], [6.451888, 3.744619, 16.959084], [4.993615, 1.306352, 16.581486], [4.993713, 4.95077, 14.739376], [3.533869, 2.51246, 14.363691], [5.002166, 0.870098, 12.521627], [5.009432, 3.717733, 12.146675], [3.54268, 2.083081, 10.294281], [6.483332, 4.922979, 9.931796], [5.016157, 3.31043, 8.060425], [0.561063, 5.41336, 23.612429], [0.610702, 1.74656, 25.510005], [-0.88892, 4.287727, 25.854634], [6.429153, 2.999963, 28.048878], [0.5553, 5.747793, 27.989415], [-0.910232, 4.260716, 30.121812], [6.423618, 1.729473, 30.411815], [0.628597, 4.52914, 1.018207], [7.969348, 1.997754, 1.310161], [6.496477, 0.507578, 3.436161], [0.624374, 3.303836, 3.40445], [7.959902, 2.041616, 5.507317], [0.619056, 4.549193, 5.827056], [6.488184, 0.845146, 7.719528], [7.927146, 2.951955, 23.261333], [6.438605, 1.324909, 21.407587], [0.578221, 4.176769, 21.030588], [7.914104, 2.538642, 19.178953], [-0.884395, 5.38529, 18.799566], [0.580469, 3.744592, 16.9536], [7.92717, 1.305398, 16.583781], [-0.878493, 4.951521, 14.738626], [6.469582, 2.51183, 14.365076], [7.936389, 0.870174, 12.519559], [-0.861651, 3.717586, 12.146039], [6.4778, 2.083429, 10.293692], [0.612959, 4.923252, 9.933168], [-0.852282, 3.310493, 8.060283]]}, "relaxed_by_dft_angstrom": {"symbols": ["Ti", "Ti", "Ti", "Ti", "Ti", "Ti", "Ti", "Ti", "Ti", "Ti", "Ti", "Ti", "Ti", "Ti", "Ti", "Ti", "Ti", "Ti", "Ti", "Ti", "Ti", "Ti", "Ti", "Ti", "Ti", "Ti", "Ti", "Ti", "Ti", "Zr", "Ti", "Ti", "Ti", "Ti", "Ti", "Ti", "Ti", "Ti", "Ti", "Ti", "Ti", "Ti", "Ti", "Ti", "Ti", "Ti", "Ti", "Ti", "Ti", "Ti", "Ti", "Ti", "Ti", "Ti", "Ti", "Ti", "Ti", "Ti", "Ti", "Ti", "Ti", "Ti", "Ti", "Ti", "Ti", "Ti", "Ti", "Ti", "Ti", "Ti", "Ti", "Ti", "Ti", "Ti", "Ti", "Ti", "Ti", "Ti", "Ti", "Ti", "Ti", "Ti", "Ti", "Ti"], "cell": [[8.8053, 0.0, 0.0], [-1.46755, 5.287906, 0.0], [-0.073378, 0.969449, 31.313173]], "positions": [[3.455335, 5.406502, 23.577921], [3.444493, 1.725338, 25.512485], [2.04258, 4.252606, 25.859202], [0.555849, 2.962186, 27.971607], [3.491638, 5.731857, 28.04635], [2.017296, 4.25103, 30.10554], [0.552187, 1.725445, 30.375753], [3.559837, 4.525129, 1.010072], [2.090942, 1.997292, 1.294721], [0.621835, 0.513218, 3.432941], [3.559871, 3.303778, 3.398702], [2.088442, 2.046898, 5.504192], [3.552564, 4.553078, 5.821972], [0.616466, 0.849237, 7.715301], [2.039723, 2.943679, 23.280478], [0.571829, 1.333718, 21.386573], [3.504529, 4.169827, 21.022861], [2.03867, 2.537783, 19.174726], [2.047176, 5.384033, 18.799507], [3.52266, 3.742939, 16.964941], [2.056533, 1.304179, 16.582695], [2.058832, 4.951037, 14.742359], [0.595368, 2.511142, 14.364256], [2.0667, 0.872625, 12.521161], [2.072348, 3.719187, 12.147842], [0.605232, 2.087521, 10.293401], [3.546226, 4.927024, 9.932918], [2.079839, 3.316243, 8.057516], [6.483794, 5.384157, 23.606965], [6.437888, 1.694877, 25.55374], [4.920556, 4.186985, 25.88788], [3.484252, 2.943487, 27.963584], [6.430292, 5.740335, 28.017169], [4.96756, 4.243757, 30.110917], [3.485442, 1.721002, 30.377395], [6.499324, 4.531096, 1.019574], [5.026395, 1.993373, 1.294549], [3.557712, 0.512796, 3.432837], [6.49418, 3.304196, 3.400788], [5.023735, 2.046771, 5.502824], [6.486586, 4.553293, 5.822401], [3.551329, 0.848506, 7.71474], [4.942614, 2.969485, 23.25516], [3.508498, 1.333307, 21.385218], [6.450145, 4.166669, 21.036196], [4.983603, 2.536987, 19.181492], [4.987726, 5.385939, 18.815198], [6.452255, 3.743072, 16.963176], [4.994336, 1.303412, 16.587305], [4.995094, 4.951513, 14.740767], [3.532492, 2.512397, 14.368713], [5.000665, 0.873021, 12.521522], [5.00677, 3.718837, 12.147813], [3.540843, 2.08746, 10.292468], [6.480906, 4.927051, 9.931264], [5.014118, 3.316078, 8.056127], [0.559965, 5.407221, 23.618209], [0.614112, 1.754111, 25.514569], [-0.889629, 4.282851, 25.864153], [6.438278, 2.986216, 28.024511], [0.555589, 5.742346, 28.002439], [-0.914091, 4.257214, 30.11286], [6.43055, 1.710877, 30.384983], [0.627231, 4.530521, 1.01237], [7.964265, 1.996905, 1.294247], [6.492844, 0.513716, 3.427026], [0.623438, 3.304127, 3.4], [7.957537, 2.047214, 5.503525], [0.617005, 4.552575, 5.823561], [6.485958, 0.848629, 7.715609], [7.938609, 2.946863, 23.26755], [6.437921, 1.319177, 21.42022], [0.581455, 4.179239, 21.041456], [7.918158, 2.537254, 19.187944], [-0.881956, 5.378834, 18.804955], [0.583635, 3.743618, 16.954859], [7.927311, 1.303049, 16.589708], [-0.877365, 4.951606, 14.741097], [6.468284, 2.5118, 14.368495], [7.935165, 0.872957, 12.518881], [-0.864243, 3.719585, 12.147424], [6.475501, 2.087599, 10.292592], [0.610458, 4.927411, 9.93228], [-0.855616, 3.315936, 8.056668]]}}, {"cell": "(10-11) twin boundary with one Zr", "site": "in place of one Ti, 0.0 Å from site 5, with like sites only 2.82 Å apart, 12 neighbours at 2.78–3.06 Å and the next at 3.98", "energy_from_the_grain_eV": -0.046, "k_mesh": [4, 6, 1], "energy_eV": -212056.590281328, "stress_GPa": [[1.3599, 0.0062, -0.1224], [0.0062, -0.8293, 0.2492], [-0.1224, 0.2492, -0.9394]], "total_site_moment_bohr_magnetons": 0.0, "start_made_by": "relaxation in the learned potential PET-MAD", "start_angstrom": {"symbols": ["Ti", "Ti", "Ti", "Ti", "Ti", "Zr", "Ti", "Ti", "Ti", "Ti", "Ti", "Ti", "Ti", "Ti", "Ti", "Ti", "Ti", "Ti", "Ti", "Ti", "Ti", "Ti", "Ti", "Ti", "Ti", "Ti", "Ti", "Ti", "Ti", "Ti", "Ti", "Ti", "Ti", "Ti", "Ti", "Ti", "Ti", "Ti", "Ti", "Ti", "Ti", "Ti", "Ti", "Ti", "Ti", "Ti", "Ti", "Ti", "Ti", "Ti", "Ti", "Ti", "Ti", "Ti", "Ti", "Ti", "Ti", "Ti", "Ti", "Ti", "Ti", "Ti", "Ti", "Ti", "Ti", "Ti", "Ti", "Ti", "Ti", "Ti", "Ti", "Ti", "Ti", "Ti", "Ti", "Ti", "Ti", "Ti", "Ti", "Ti", "Ti", "Ti", "Ti", "Ti"], "cell": [[8.8053, 0.0, 0.0], [-1.46755, 5.287906, 0.0], [-0.073378, 0.969449, 31.313173]], "positions": [[3.498712, 5.40256, 23.625587], [3.495405, 1.694682, 25.500991], [2.021074, 4.197168, 25.85458], [0.513533, 2.948692, 27.926646], [3.528238, 5.750165, 27.851818], [2.013806, 4.290094, 30.084026], [0.530759, 1.663375, 30.334588], [3.57867, 4.559691, 1.068399], [2.079758, 1.992507, 1.361352], [0.620898, 0.518062, 3.463249], [3.572516, 3.312872, 3.423993], [2.0945, 2.052679, 5.514374], [3.5575, 4.558552, 5.849216], [0.617877, 0.855209, 7.727702], [2.035261, 2.939283, 23.279789], [0.568826, 1.32765, 21.405883], [3.506469, 4.166872, 21.044531], [2.041802, 2.535493, 19.18896], [2.049569, 5.383167, 18.816742], [3.515565, 3.743904, 16.970305], [2.057599, 1.304507, 16.596488], [2.058145, 4.952777, 14.752218], [0.599513, 2.513666, 14.378865], [2.066569, 0.874257, 12.533088], [2.074284, 3.721864, 12.159767], [0.60865, 2.090554, 10.305276], [3.54895, 4.929152, 9.945758], [2.082622, 3.318917, 8.071557], [6.426106, 5.405784, 23.611974], [6.439963, 1.698361, 25.517062], [4.961784, 4.199745, 25.820877], [3.52034, 2.930921, 27.938054], [6.429957, 5.737929, 27.894863], [5.00546, 4.267983, 30.077812], [3.531369, 1.771257, 30.401569], [6.50255, 4.537476, 1.024634], [5.034688, 2.006162, 1.272239], [3.570757, 0.516033, 3.453347], [6.493689, 3.312674, 3.400919], [5.028936, 2.052287, 5.524652], [6.486011, 4.560856, 5.829583], [3.554723, 0.855084, 7.732785], [4.971248, 2.936212, 23.26893], [3.500215, 1.32622, 21.407234], [6.442828, 4.168449, 21.037198], [4.974741, 2.536011, 19.189059], [4.982071, 5.383367, 18.81213], [6.45236, 3.743145, 16.971864], [4.99137, 1.305066, 16.59601], [4.992845, 4.952432, 14.753958], [3.533742, 2.513486, 14.377324], [5.002683, 0.873992, 12.533987], [5.00981, 3.722083, 12.16114], [3.54372, 2.089357, 10.308117], [6.484852, 4.930059, 9.949281], [5.021926, 3.319352, 8.074428], [0.562273, 5.40128, 23.619615], [0.55308, 1.703149, 25.49416], [-0.9126, 4.2091, 25.819576], [6.420888, 2.951322, 27.954306], [0.521233, 5.775769, 27.872263], [-0.956273, 4.234043, 30.07895], [6.411248, 1.709338, 30.35499], [0.610861, 4.568223, 1.060209], [7.980607, 1.99176, 1.272979], [6.499674, 0.528911, 3.446075], [0.609818, 3.308143, 3.414928], [7.957964, 2.058796, 5.525519], [0.624557, 4.558413, 5.84672], [6.492996, 0.851848, 7.734827], [7.898199, 2.939757, 23.267737], [6.435024, 1.326263, 21.398776], [0.573352, 4.168033, 21.041331], [7.911645, 2.534991, 19.189422], [-0.88648, 5.383486, 18.815291], [0.581828, 3.743606, 16.972201], [7.928283, 1.304721, 16.595736], [-0.876905, 4.952558, 14.753273], [6.469013, 2.513612, 14.378345], [7.938229, 0.87425, 12.535643], [-0.859408, 3.721403, 12.160715], [6.47839, 2.089824, 10.308508], [0.614072, 4.93035, 9.944475], [-0.854896, 3.320746, 8.074615]]}, "relaxed_by_dft_angstrom": {"symbols": ["Ti", "Ti", "Ti", "Ti", "Ti", "Zr", "Ti", "Ti", "Ti", "Ti", "Ti", "Ti", "Ti", "Ti", "Ti", "Ti", "Ti", "Ti", "Ti", "Ti", "Ti", "Ti", "Ti", "Ti", "Ti", "Ti", "Ti", "Ti", "Ti", "Ti", "Ti", "Ti", "Ti", "Ti", "Ti", "Ti", "Ti", "Ti", "Ti", "Ti", "Ti", "Ti", "Ti", "Ti", "Ti", "Ti", "Ti", "Ti", "Ti", "Ti", "Ti", "Ti", "Ti", "Ti", "Ti", "Ti", "Ti", "Ti", "Ti", "Ti", "Ti", "Ti", "Ti", "Ti", "Ti", "Ti", "Ti", "Ti", "Ti", "Ti", "Ti", "Ti", "Ti", "Ti", "Ti", "Ti", "Ti", "Ti", "Ti", "Ti", "Ti", "Ti", "Ti", "Ti"], "cell": [[8.8053, 0.0, 0.0], [-1.46755, 5.287906, 0.0], [-0.073378, 0.969449, 31.313173]], "positions": [[3.503003, 5.39835, 23.629567], [3.498467, 1.69043, 25.508033], [2.028241, 4.187778, 25.863275], [0.519017, 2.953661, 27.936479], [3.531911, 5.742604, 27.853147], [2.010715, 4.29446, 30.085172], [0.535156, 1.679138, 30.336546], [3.58084, 4.554428, 1.064273], [2.0741, 2.006063, 1.356405], [0.611203, 0.524865, 3.457741], [3.574535, 3.308292, 3.42002], [2.092949, 2.049688, 5.505267], [3.554724, 4.558912, 5.837283], [0.615467, 0.855405, 7.723907], [2.037115, 2.935371, 23.290431], [0.573045, 1.322629, 21.41059], [3.507453, 4.162288, 21.047913], [2.044359, 2.532882, 19.189525], [2.051356, 5.380427, 18.820422], [3.517445, 3.743474, 16.97068], [2.057368, 1.303708, 16.598029], [2.058834, 4.954082, 14.752587], [0.597709, 2.514623, 14.380533], [2.064862, 0.877171, 12.531778], [2.071523, 3.723685, 12.160374], [0.60759, 2.093072, 10.302998], [3.546002, 4.930982, 9.943394], [2.080384, 3.320022, 8.063865], [6.428081, 5.398776, 23.620521], [6.437829, 1.699202, 25.51495], [4.958231, 4.197189, 25.823949], [3.525286, 2.91857, 27.944508], [6.430871, 5.73742, 27.880093], [5.010017, 4.266161, 30.063199], [3.526731, 1.768681, 30.415956], [6.50046, 4.543034, 1.022541], [5.03636, 2.013648, 1.273477], [3.571914, 0.524771, 3.439442], [6.495168, 3.315252, 3.404967], [5.024134, 2.05016, 5.522137], [6.484444, 4.561884, 5.829791], [3.552176, 0.853884, 7.73096], [4.97392, 2.929788, 23.274112], [3.500288, 1.322225, 21.410602], [6.444774, 4.163691, 21.041901], [4.977752, 2.533785, 19.192119], [4.983307, 5.379337, 18.815267], [6.454631, 3.742962, 16.972616], [4.991474, 1.304468, 16.598576], [4.993361, 4.954221, 14.754176], [3.532653, 2.514392, 14.378216], [5.001772, 0.876845, 12.53198], [5.007866, 3.723668, 12.160819], [3.540914, 2.092168, 10.30636], [6.481743, 4.933315, 9.947385], [5.018852, 3.319932, 8.07144], [0.562487, 5.396791, 23.623421], [0.555192, 1.703624, 25.503667], [-0.907696, 4.203647, 25.819503], [6.428318, 2.948054, 27.959988], [0.513647, 5.782081, 27.869884], [-0.957278, 4.242334, 30.069205], [6.412762, 1.708564, 30.360615], [0.608035, 4.573652, 1.05413], [7.981006, 1.998886, 1.275769], [6.495273, 0.533459, 3.439659], [0.61222, 3.310525, 3.410084], [7.957082, 2.057193, 5.525237], [0.621062, 4.557979, 5.836435], [6.490126, 0.852266, 7.730943], [7.899525, 2.935425, 23.271039], [6.438201, 1.32113, 21.40051], [0.576642, 4.162709, 21.044167], [7.913049, 2.532687, 19.192277], [-0.885393, 5.380356, 18.820164], [0.583533, 3.743737, 16.973518], [7.928568, 1.303983, 16.598459], [-0.876038, 4.953804, 14.752559], [6.467155, 2.514911, 14.3792], [7.937305, 0.877109, 12.534111], [-0.861941, 3.722828, 12.159275], [6.475533, 2.092507, 10.306245], [0.613291, 4.931738, 9.943355], [-0.85756, 3.323951, 8.072253]]}}, {"cell": "clean Σ7(0001) twist boundary", "k_mesh": [5, 5, 1], "energy_eV": -210364.32520815844, "stress_GPa": [[0.4088, 0.0046, 0.0438], [0.0046, 0.4026, -0.0083], [0.0438, -0.0083, -0.0734]], "total_site_moment_bohr_magnetons": 0.0, "start_made_by": "relaxation in the learned potential PET-MAD", "start_angstrom": {"symbols": ["Ti", "Ti", "Ti", "Ti", "Ti", "Ti", "Ti", "Ti", "Ti", "Ti", "Ti", "Ti", "Ti", "Ti", "Ti", "Ti", "Ti", "Ti", "Ti", "Ti", "Ti", "Ti", "Ti", "Ti", "Ti", "Ti", "Ti", "Ti", "Ti", "Ti", "Ti", "Ti", "Ti", "Ti", "Ti", "Ti", "Ti", "Ti", "Ti", "Ti", "Ti", "Ti", "Ti", "Ti", "Ti", "Ti", "Ti", "Ti", "Ti", "Ti", "Ti", "Ti", "Ti", "Ti", "Ti", "Ti", "Ti", "Ti", "Ti", "Ti", "Ti", "Ti", "Ti", "Ti", "Ti", "Ti", "Ti", "Ti", "Ti", "Ti", "Ti", "Ti", "Ti", "Ti", "Ti", "Ti", "Ti", "Ti", "Ti", "Ti", "Ti", "Ti", "Ti", "Ti"], "cell": [[7.33775, 2.541871, 0.0], [1.46755, 7.625613, 0.0], [-0.807153, 4.109358, 27.962689]], "positions": [[0.026623, 4.550749, 22.176398], [5.825414, 6.242931, 24.492771], [1.443164, 7.153359, 22.154396], [-0.039264, 6.23098, 24.472934], [2.839313, 9.519885, 22.172895], [1.373653, 8.772107, 24.494245], [2.772875, 4.527202, 22.146873], [2.87773, 11.276286, 24.491378], [4.385766, 6.988224, 22.151148], [2.867953, 6.221687, 24.470263], [5.801226, 9.612466, 22.259482], [4.328165, 8.735731, 24.47146], [7.204472, 12.22364, 22.175711], [5.783534, 11.327519, 24.471704], [-0.05712, 4.52746, 26.816563], [8.087363, 9.731562, 1.180415], [1.414667, 7.071048, 26.822029], [0.752149, 2.10999, 1.174958], [2.874695, 9.606024, 26.821847], [2.220345, 4.650887, 1.187647], [4.339095, 12.153985, 26.8162], [3.68633, 7.198532, 1.180938], [4.343913, 7.060491, 26.81604], [3.691148, 2.105037, 1.180778], [5.809898, 9.608135, 26.809331], [5.155548, 4.652999, 1.175131], [7.278094, 12.149033, 26.82202], [6.615577, 7.187975, 1.174949], [2.20483, 8.016091, 3.504207], [8.003621, 9.708273, 5.82058], [2.246709, 2.931503, 3.525274], [0.825771, 2.035382, 5.821267], [3.702078, 5.523291, 3.525518], [2.229017, 4.646557, 5.737496], [5.16229, 8.037336, 3.526715], [3.644477, 7.270799, 5.84583], [5.152513, 2.982736, 3.5056], [5.257368, 9.73182, 5.850105], [6.65659, 5.486916, 3.502733], [5.19093, 4.739137, 5.824083], [8.069507, 8.028043, 3.524044], [6.587079, 7.105664, 5.842582], [1.187914, 5.883676, 19.805427], [6.852117, 8.249996, 17.506863], [4.00826, 4.930708, 19.802612], [2.271343, 4.645324, 17.484077], [0.864103, 8.848567, 19.831449], [6.462654, 11.196822, 17.506618], [3.422934, 7.851151, 19.801925], [1.804136, 7.528878, 17.486944], [6.150036, 6.64869, 19.827175], [4.536603, 6.490963, 17.485551], [3.073543, 10.793614, 19.823926], [-0.062819, 2.831692, 17.508059], [5.809677, 9.610839, 19.71884], [4.107738, 9.386911, 17.505388], [1.18703, 5.976793, 15.156475], [6.843214, 8.282229, 12.840503], [3.912207, 4.888755, 15.156302], [2.230226, 4.648986, 12.827987], [8.110665, 11.428146, 15.162122], [6.428339, 11.178031, 12.840684], [3.492051, 7.798444, 15.161759], [1.814521, 7.558761, 12.834696], [6.215722, 6.700261, 15.162282], [4.538192, 6.460579, 12.835219], [1.601905, 3.080992, 15.156294], [-0.080422, 2.830876, 12.834856], [5.800017, 9.610037, 15.168991], [4.118037, 9.370268, 12.840676], [1.178126, 6.009026, 10.490115], [6.842329, 8.375347, 8.191551], [3.922505, 4.872112, 10.49159], [2.220566, 4.648183, 8.278138], [8.093062, 11.42733, 10.488919], [4.9567, 3.465408, 8.173052], [3.493641, 7.768059, 10.511427], [1.880207, 7.610332, 8.169803], [6.226108, 6.730145, 10.510034], [4.607309, 6.407872, 8.195053], [1.567589, 3.0622, 10.49036], [7.16614, 5.410455, 8.165529], [5.7589, 9.613698, 10.512901], [4.021983, 9.328314, 8.194366]]}, "relaxed_by_dft_angstrom": {"symbols": ["Ti", "Ti", "Ti", "Ti", "Ti", "Ti", "Ti", "Ti", "Ti", "Ti", "Ti", "Ti", "Ti", "Ti", "Ti", "Ti", "Ti", "Ti", "Ti", "Ti", "Ti", "Ti", "Ti", "Ti", "Ti", "Ti", "Ti", "Ti", "Ti", "Ti", "Ti", "Ti", "Ti", "Ti", "Ti", "Ti", "Ti", "Ti", "Ti", "Ti", "Ti", "Ti", "Ti", "Ti", "Ti", "Ti", "Ti", "Ti", "Ti", "Ti", "Ti", "Ti", "Ti", "Ti", "Ti", "Ti", "Ti", "Ti", "Ti", "Ti", "Ti", "Ti", "Ti", "Ti", "Ti", "Ti", "Ti", "Ti", "Ti", "Ti", "Ti", "Ti", "Ti", "Ti", "Ti", "Ti", "Ti", "Ti", "Ti", "Ti", "Ti", "Ti", "Ti", "Ti"], "cell": [[7.33775, 2.541871, 0.0], [1.46755, 7.625613, 0.0], [-0.807153, 4.109358, 27.962689]], "positions": [[0.007538, 4.531087, 22.194856], [5.830472, 6.239214, 24.503041], [1.451933, 7.139139, 22.212168], [-0.025719, 6.205534, 24.46635], [2.840224, 9.545436, 22.193443], [1.378052, 8.770845, 24.504069], [2.784829, 4.533236, 22.210653], [2.882158, 11.272352, 24.502992], [4.376082, 6.989799, 22.211891], [2.869798, 6.218972, 24.490351], [5.806058, 9.609981, 22.290383], [4.308313, 8.737464, 24.465899], [7.233891, 12.211301, 22.194242], [5.804477, 11.345759, 24.466899], [-0.050602, 4.526741, 26.825124], [8.080845, 9.732282, 1.171854], [1.408092, 7.073894, 26.839852], [0.749481, 2.105907, 1.159146], [2.868053, 9.599207, 26.83786], [2.221505, 4.652288, 1.194995], [4.342495, 12.149384, 26.834923], [3.684075, 7.195319, 1.170644], [4.346168, 7.063703, 26.826334], [3.687748, 2.109639, 1.162055], [5.808738, 9.606734, 26.801983], [5.16219, 4.659815, 1.159118], [7.280762, 12.153115, 26.837832], [6.622151, 7.185128, 1.157126], [2.199771, 8.019809, 3.493937], [8.022705, 9.727936, 5.802122], [2.225766, 2.913264, 3.530079], [0.796352, 2.047722, 5.802736], [3.72193, 5.521559, 3.531079], [2.224185, 4.649041, 5.706595], [5.160445, 8.040051, 3.506627], [3.654161, 7.269223, 5.785087], [5.148085, 2.986671, 3.493986], [5.245414, 9.725786, 5.786325], [6.652191, 5.488178, 3.492909], [5.190019, 4.713587, 5.803535], [8.055962, 8.053489, 3.530628], [6.578311, 7.119883, 5.78481], [1.196551, 5.907739, 19.784879], [6.871194, 8.244237, 17.512423], [3.976363, 4.930169, 19.78408], [2.26679, 4.645786, 17.474254], [0.855242, 8.858607, 19.767669], [6.449977, 11.221532, 17.511423], [3.433357, 7.825809, 19.783466], [1.798564, 7.526868, 17.47533], [6.159613, 6.646559, 19.766432], [4.530526, 6.489388, 17.475281], [3.060123, 10.783664, 19.766154], [-0.06554, 2.829856, 17.487971], [5.804268, 9.610326, 19.68794], [4.085717, 9.368309, 17.511972], [1.190667, 5.967999, 15.140462], [6.839576, 8.291023, 12.856516], [3.911244, 4.893536, 15.140491], [2.229669, 4.650717, 12.820639], [8.1058, 11.425136, 15.143399], [6.421177, 11.177827, 12.858508], [3.485732, 7.800195, 15.153199], [1.815423, 7.554941, 12.844989], [6.21482, 6.704081, 15.151989], [4.544511, 6.458828, 12.843779], [1.609066, 3.081195, 15.13847], [-0.075557, 2.833887, 12.853579], [5.800575, 9.608305, 15.176339], [4.118999, 9.365486, 12.856487], [1.159049, 6.014785, 10.484555], [6.833692, 8.351283, 8.212099], [3.944527, 4.890713, 10.485006], [2.225975, 4.648697, 8.309038], [8.095783, 11.429166, 10.509007], [4.970121, 3.475358, 8.230824], [3.499718, 7.769634, 10.521697], [1.87063, 7.612464, 8.230546], [6.23168, 6.732154, 10.521648], [4.596886, 6.433213, 8.213512], [1.580266, 3.03749, 10.485555], [7.175001, 5.400415, 8.229309], [5.763454, 9.613237, 10.522724], [4.05388, 9.328853, 8.212898]]}}, {"cell": "Σ7(0001) twist boundary with one Zr", "site": "in place of one Ti, 0.0 Å from site 1, with like sites only 2.60 Å apart, 10 neighbours at 2.69–3.04 Å and the next at 3.88", "energy_from_the_grain_eV": -0.223, "k_mesh": [5, 5, 1], "energy_eV": -212054.9514324902, "stress_GPa": [[-0.1169, 0.0061, 0.0428], [0.0061, -0.1205, -0.0061], [0.0428, -0.0061, -0.3704]], "total_site_moment_bohr_magnetons": 0.0, "start_made_by": "relaxation in the learned potential PET-MAD", "start_angstrom": {"symbols": ["Ti", "Ti", "Ti", "Ti", "Ti", "Ti", "Ti", "Ti", "Ti", "Ti", "Ti", "Ti", "Ti", "Ti", "Ti", "Ti", "Ti", "Ti", "Ti", "Ti", "Ti", "Ti", "Ti", "Ti", "Ti", "Ti", "Ti", "Ti", "Ti", "Ti", "Ti", "Ti", "Ti", "Ti", "Ti", "Ti", "Ti", "Ti", "Ti", "Ti", "Ti", "Ti", "Ti", "Ti", "Ti", "Ti", "Ti", "Ti", "Ti", "Ti", "Ti", "Ti", "Ti", "Ti", "Ti", "Ti", "Ti", "Ti", "Ti", "Ti", "Ti", "Ti", "Ti", "Ti", "Ti", "Ti", "Ti", "Ti", "Ti", "Ti", "Ti", "Ti", "Ti", "Zr", "Ti", "Ti", "Ti", "Ti", "Ti", "Ti", "Ti", "Ti", "Ti", "Ti"], "cell": [[7.33775, 2.541871, 0.0], [1.46755, 7.625613, 0.0], [-0.807153, 4.109358, 27.962689]], "positions": [[0.00443, 4.535591, 22.201367], [5.826202, 6.244214, 24.502832], [1.448928, 7.1397, 22.220582], [-0.030416, 6.211764, 24.467441], [2.836742, 9.546003, 22.195063], [1.373859, 8.776865, 24.505979], [2.782354, 4.53486, 22.213028], [2.878837, 11.277029, 24.502933], [4.376117, 6.987092, 22.213246], [2.865692, 6.22309, 24.491797], [5.803316, 9.61356, 22.293813], [4.30318, 8.741165, 24.465622], [7.232729, 12.212919, 22.19873], [5.799272, 11.351216, 24.468129], [-0.053875, 4.529943, 26.819689], [8.077357, 9.740268, 1.163249], [1.407297, 7.077181, 26.834725], [0.745461, 2.109068, 1.150221], [2.865818, 9.605243, 26.831437], [2.218716, 4.658658, 1.181105], [4.339803, 12.1537, 26.8307], [3.678807, 7.207992, 1.163594], [4.342903, 7.068894, 26.820353], [3.693354, 2.114655, 1.155485], [5.806612, 9.610494, 26.796503], [5.162545, 4.664846, 1.150446], [7.276306, 12.156106, 26.832117], [6.615322, 7.184971, 1.150953], [2.194495, 8.01326, 3.491056], [8.017775, 9.731497, 5.806924], [2.223275, 2.895517, 3.497862], [0.80118, 2.044141, 5.802737], [3.738919, 5.532611, 3.49791], [2.220835, 4.65114, 5.590525], [5.158407, 8.042301, 3.504434], [3.654302, 7.260188, 5.787551], [5.143121, 2.997153, 3.490362], [5.237219, 9.732531, 5.783697], [6.660034, 5.492937, 3.490242], [5.191889, 4.719669, 5.804698], [8.03578, 8.068784, 3.499109], [6.58279, 7.124374, 5.790679], [1.206538, 5.907169, 19.797378], [6.876876, 8.242016, 17.530135], [3.983938, 4.928047, 19.795075], [2.27126, 4.644792, 17.488257], [0.863011, 8.858401, 19.781179], [6.454078, 11.220459, 17.526283], [3.43975, 7.826686, 19.791443], [1.802406, 7.526258, 17.491954], [6.168672, 6.642281, 19.778819], [4.534801, 6.488255, 17.492435], [3.072211, 10.779129, 19.77287], [-0.061027, 2.827153, 17.504072], [5.814312, 9.606252, 19.699281], [4.091, 9.367098, 17.527257], [1.197679, 5.967316, 15.161325], [6.843014, 8.296344, 12.884137], [3.915764, 4.893248, 15.161181], [2.235397, 4.648963, 12.835081], [8.112417, 11.425782, 15.163856], [6.425795, 11.167541, 12.883809], [3.492646, 7.799268, 15.175478], [1.828512, 7.557145, 12.872658], [6.221174, 6.705456, 15.175037], [4.556706, 6.455841, 12.870933], [1.615348, 3.083364, 15.158704], [-0.076591, 2.836374, 12.879772], [5.806002, 9.607836, 15.198357], [4.119571, 9.359431, 12.883303], [1.141537, 6.046074, 10.536066], [6.808994, 8.371275, 8.230517], [3.994981, 4.897102, 10.533582], [2.234657, 4.646248, 8.260417], [8.101356, 11.426337, 10.541164], [5.023948, 3.438594, 8.229212], [3.510926, 7.739202, 10.544199], [1.882914, 7.65777, 8.239698], [6.264357, 6.748532, 10.543516], [4.644277, 6.447351, 8.22376], [1.571008, 2.996189, 10.534786], [7.135546, 5.372832, 8.232776], [5.741581, 9.624272, 10.542716], [4.057846, 9.281718, 8.223553]]}, "relaxed_by_dft_angstrom": {"symbols": ["Ti", "Ti", "Ti", "Ti", "Ti", "Ti", "Ti", "Ti", "Ti", "Ti", "Ti", "Ti", "Ti", "Ti", "Ti", "Ti", "Ti", "Ti", "Ti", "Ti", "Ti", "Ti", "Ti", "Ti", "Ti", "Ti", "Ti", "Ti", "Ti", "Ti", "Ti", "Ti", "Ti", "Ti", "Ti", "Ti", "Ti", "Ti", "Ti", "Ti", "Ti", "Ti", "Ti", "Ti", "Ti", "Ti", "Ti", "Ti", "Ti", "Ti", "Ti", "Ti", "Ti", "Ti", "Ti", "Ti", "Ti", "Ti", "Ti", "Ti", "Ti", "Ti", "Ti", "Ti", "Ti", "Ti", "Ti", "Ti", "Ti", "Ti", "Ti", "Ti", "Ti", "Zr", "Ti", "Ti", "Ti", "Ti", "Ti", "Ti", "Ti", "Ti", "Ti", "Ti"], "cell": [[7.33775, 2.541871, 0.0], [1.46755, 7.625613, 0.0], [-0.807153, 4.109358, 27.962689]], "positions": [[0.006046, 4.534814, 22.19948], [5.829639, 6.24146, 24.503761], [1.451908, 7.140112, 22.218598], [-0.027132, 6.209084, 24.469844], [2.8401, 9.547786, 22.195939], [1.376739, 8.773104, 24.504164], [2.782909, 4.536549, 22.214363], [2.882156, 11.274108, 24.503593], [4.374155, 6.989334, 22.217774], [2.867454, 6.220766, 24.488452], [5.804409, 9.612121, 22.294213], [4.306736, 8.739982, 24.468752], [7.232392, 12.211919, 22.196398], [5.803055, 11.348562, 24.469535], [-0.052537, 4.528998, 26.821874], [8.076818, 9.738012, 1.165786], [1.407838, 7.077637, 26.840154], [0.746758, 2.104623, 1.153633], [2.865648, 9.603204, 26.837373], [2.219571, 4.654861, 1.188088], [4.340825, 12.151956, 26.833914], [3.679826, 7.204914, 1.165633], [4.345147, 7.06695, 26.82279], [3.693286, 2.11113, 1.156836], [5.807728, 9.609541, 26.798981], [5.16404, 4.663053, 1.152852], [7.279291, 12.154857, 26.836836], [6.615932, 7.182465, 1.15211], [2.19178, 8.01078, 3.493949], [8.013403, 9.73182, 5.809643], [2.221865, 2.890911, 3.508375], [0.801624, 2.042918, 5.808741], [3.744024, 5.534882, 3.508426], [2.222249, 4.653375, 5.621114], [5.159637, 8.042744, 3.507891], [3.656799, 7.275171, 5.787332], [5.140551, 3.001026, 3.492478], [5.246703, 9.726864, 5.786227], [6.665293, 5.491587, 3.492377], [5.193199, 4.724779, 5.808286], [8.033847, 8.072638, 3.508443], [6.573496, 7.123357, 5.787337], [1.201258, 5.907405, 19.797507], [6.877324, 8.242487, 17.524683], [3.981505, 4.92756, 19.795611], [2.271954, 4.644748, 17.486542], [0.860449, 8.859567, 19.778038], [6.455647, 11.221892, 17.521899], [3.439497, 7.827416, 19.793631], [1.800813, 7.524663, 17.489889], [6.164842, 6.64269, 19.776707], [4.535158, 6.487279, 17.49012], [3.063996, 10.782892, 19.774826], [-0.058195, 2.82713, 17.504003], [5.810561, 9.609303, 19.698627], [4.091694, 9.369655, 17.52389], [1.20118, 5.963739, 15.155046], [6.839233, 8.298866, 12.879096], [3.911408, 4.889018, 15.154736], [2.2356, 4.649953, 12.814112], [8.11209, 11.423299, 15.157824], [6.429008, 11.161021, 12.877296], [3.49214, 7.798407, 15.176259], [1.834409, 7.563725, 12.864555], [6.218962, 6.703158, 15.175001], [4.562528, 6.45887, 12.867392], [1.61518, 3.086187, 15.151875], [-0.084595, 2.839344, 12.872699], [5.80617, 9.605219, 15.1982], [4.119625, 9.354392, 12.879611], [1.116593, 6.072797, 10.541215], [6.802224, 8.387767, 8.214645], [4.026088, 4.902842, 10.541475], [2.232648, 4.646871, 8.311219], [8.101393, 11.428487, 10.527859], [5.016476, 3.441507, 8.223037], [3.51025, 7.721863, 10.534884], [1.884045, 7.660675, 8.225881], [6.276845, 6.75841, 10.533908], [4.654745, 6.446703, 8.214363], [1.560374, 2.964479, 10.541722], [7.133822, 5.3808, 8.224462], [5.726515, 9.631756, 10.535118], [4.046211, 9.274995, 8.213151]]}}, {"cell": "Σ7(0001) twist boundary with one Zr", "site": "in place of one Ti, 0.1 Å from site 2, with like sites only 2.93 Å apart, 12 neighbours at 2.77–3.31 Å and the next at 3.90", "energy_from_the_grain_eV": -0.081, "k_mesh": [5, 5, 1], "energy_eV": -212054.8058226435, "stress_GPa": [[-0.0553, 0.0314, 0.2256], [0.0314, -0.0807, 0.0263], [0.2256, 0.0263, -0.5607]], "total_site_moment_bohr_magnetons": 0.0, "start_made_by": "relaxation in the learned potential PET-MAD", "start_angstrom": {"symbols": ["Ti", "Ti", "Ti", "Ti", "Ti", "Ti", "Ti", "Ti", "Ti", "Ti", "Ti", "Ti", "Ti", "Ti", "Ti", "Ti", "Ti", "Ti", "Ti", "Ti", "Ti", "Ti", "Ti", "Ti", "Ti", "Ti", "Ti", "Ti", "Ti", "Ti", "Ti", "Ti", "Ti", "Ti", "Ti", "Ti", "Ti", "Ti", "Ti", "Ti", "Ti", "Ti", "Ti", "Ti", "Ti", "Ti", "Ti", "Ti", "Ti", "Ti", "Zr", "Ti", "Ti", "Ti", "Ti", "Ti", "Ti", "Ti", "Ti", "Ti", "Ti", "Ti", "Ti", "Ti", "Ti", "Ti", "Ti", "Ti", "Ti", "Ti", "Ti", "Ti", "Ti", "Ti", "Ti", "Ti", "Ti", "Ti", "Ti", "Ti", "Ti", "Ti", "Ti", "Ti"], "cell": [[7.33775, 2.541871, 0.0], [1.46755, 7.625613, 0.0], [-0.807153, 4.109358, 27.962689]], "positions": [[-0.093267, 4.546567, 22.37433], [5.711326, 6.219585, 24.535858], [1.285937, 7.124266, 22.285793], [-0.154784, 6.225594, 24.524062], [2.691785, 9.57093, 22.172099], [1.28833, 8.773542, 24.543593], [2.691943, 4.505324, 22.176102], [2.802363, 11.254852, 24.536659], [4.224229, 6.933737, 22.229619], [2.74905, 6.182492, 24.506051], [5.645825, 9.572761, 22.296417], [4.185783, 8.70849, 24.474198], [7.116098, 12.154248, 22.232842], [5.695917, 11.322753, 24.489695], [-0.136095, 4.508803, 26.859875], [8.011927, 9.720508, 1.189208], [1.325565, 7.062122, 26.870136], [0.678863, 2.097178, 1.179204], [2.783208, 9.587806, 26.859414], [2.151506, 4.644088, 1.21619], [4.260583, 12.142143, 26.856984], [3.616773, 7.18922, 1.187683], [4.25518, 7.052366, 26.843179], [3.620211, 2.102082, 1.182222], [5.707561, 9.593115, 26.826576], [5.094855, 4.648215, 1.175664], [7.191972, 12.131454, 26.862125], [6.553576, 7.174482, 1.180592], [2.149747, 8.011463, 3.50356], [7.999943, 9.726231, 5.817206], [2.176212, 2.897135, 3.546308], [0.761456, 2.032192, 5.816347], [3.667408, 5.50709, 3.53689], [2.181388, 4.634735, 5.713303], [5.114545, 8.028483, 3.520398], [3.624798, 7.24346, 5.776611], [5.10175, 2.97732, 3.503995], [5.220869, 9.717543, 5.785372], [6.60505, 5.482479, 3.512118], [5.148124, 4.712461, 5.795479], [8.003717, 8.045228, 3.544884], [6.541206, 7.110693, 5.817042], [1.382573, 5.967591, 19.785405], [7.004461, 8.299181, 17.479439], [4.018415, 4.930072, 19.790755], [2.348089, 4.657443, 17.444615], [0.947223, 8.827581, 19.82584], [6.550006, 11.269386, 17.501335], [3.528218, 7.904583, 19.756842], [1.904414, 7.55865, 17.473406], [6.297433, 6.671895, 19.802155], [4.598112, 6.500335, 17.433669], [3.246711, 10.732565, 19.697352], [0.063708, 2.810197, 17.445842], [5.953597, 9.68205, 19.686472], [4.243353, 9.373251, 17.482357], [1.292217, 5.984769, 15.121892], [6.916467, 8.302422, 12.847464], [4.00142, 4.907929, 15.121021], [2.307809, 4.663146, 12.805527], [8.190539, 11.441514, 15.129682], [6.495125, 11.190903, 12.840104], [3.574774, 7.821914, 15.129495], [1.88962, 7.570578, 12.837132], [6.309522, 6.725297, 15.15054], [4.618711, 6.473432, 12.831675], [1.701469, 3.09335, 15.110056], [-0.003963, 2.848007, 12.844335], [5.902428, 9.629483, 15.152393], [4.195173, 9.377107, 12.842299], [1.220733, 6.021488, 10.484404], [6.88501, 8.352715, 8.224989], [4.010739, 4.902626, 10.472658], [2.281886, 4.657445, 8.306569], [8.152882, 11.436321, 10.50298], [5.023085, 3.469813, 8.210721], [3.555442, 7.779977, 10.513185], [1.906394, 7.610983, 8.228694], [6.285783, 6.74475, 10.523958], [4.640612, 6.453349, 8.198419], [1.638671, 3.051129, 10.480464], [7.222332, 5.412682, 8.253352], [5.820067, 9.626244, 10.511414], [4.089193, 9.335218, 8.218179]]}, "relaxed_by_dft_angstrom": {"symbols": ["Ti", "Ti", "Ti", "Ti", "Ti", "Ti", "Ti", "Ti", "Ti", "Ti", "Ti", "Ti", "Ti", "Ti", "Ti", "Ti", "Ti", "Ti", "Ti", "Ti", "Ti", "Ti", "Ti", "Ti", "Ti", "Ti", "Ti", "Ti", "Ti", "Ti", "Ti", "Ti", "Ti", "Ti", "Ti", "Ti", "Ti", "Ti", "Ti", "Ti", "Ti", "Ti", "Ti", "Ti", "Ti", "Ti", "Ti", "Ti", "Ti", "Ti", "Zr", "Ti", "Ti", "Ti", "Ti", "Ti", "Ti", "Ti", "Ti", "Ti", "Ti", "Ti", "Ti", "Ti", "Ti", "Ti", "Ti", "Ti", "Ti", "Ti", "Ti", "Ti", "Ti", "Ti", "Ti", "Ti", "Ti", "Ti", "Ti", "Ti", "Ti", "Ti", "Ti", "Ti"], "cell": [[7.33775, 2.541871, 0.0], [1.46755, 7.625613, 0.0], [-0.807153, 4.109358, 27.962689]], "positions": [[-0.082733, 4.535046, 22.349876], [5.725744, 6.216897, 24.539632], [1.324002, 7.109751, 22.269396], [-0.135591, 6.235384, 24.517143], [2.730188, 9.55449, 22.159816], [1.314631, 8.772409, 24.535502], [2.710048, 4.509648, 22.175624], [2.823183, 11.25237, 24.523291], [4.260446, 6.959325, 22.244722], [2.773944, 6.17654, 24.500998], [5.685004, 9.585977, 22.304768], [4.21444, 8.716234, 24.480684], [7.137192, 12.159671, 22.249068], [5.708514, 11.322685, 24.496526], [-0.123269, 4.512505, 26.855617], [8.016002, 9.720588, 1.186272], [1.336074, 7.067146, 26.865958], [0.681096, 2.09477, 1.178072], [2.79444, 9.592501, 26.855141], [2.152617, 4.64058, 1.213758], [4.270301, 12.140373, 26.854371], [3.616455, 7.187762, 1.185047], [4.263496, 7.053912, 26.843596], [3.621707, 2.099173, 1.179023], [5.716765, 9.595637, 26.83103], [5.094578, 4.647696, 1.176844], [7.204117, 12.131298, 26.863169], [6.55623, 7.175017, 1.179808], [2.141206, 8.014917, 3.504816], [7.984044, 9.726743, 5.82023], [2.168431, 2.901293, 3.544581], [0.747312, 2.036544, 5.819499], [3.65756, 5.509785, 3.534571], [2.168688, 4.63882, 5.715633], [5.112303, 8.025974, 3.521589], [3.611709, 7.248731, 5.781772], [5.094132, 2.97709, 3.500784], [5.203972, 9.715723, 5.777316], [6.598618, 5.485125, 3.513728], [5.129872, 4.712635, 5.795576], [7.999148, 8.047009, 3.542554], [6.52696, 7.111318, 5.814183], [1.340561, 5.973919, 19.795675], [6.985052, 8.322209, 17.487587], [4.012406, 4.934687, 19.77604], [2.322003, 4.655816, 17.455983], [0.936983, 8.828837, 19.812033], [6.535341, 11.252282, 17.50281], [3.512164, 7.888671, 19.76233], [1.896788, 7.555228, 17.46812], [6.277917, 6.669641, 19.79067], [4.576723, 6.492863, 17.425373], [3.211255, 10.734122, 19.714307], [0.052607, 2.788017, 17.448604], [5.903364, 9.679888, 19.699873], [4.238906, 9.375256, 17.478661], [1.283896, 5.982786, 15.1299], [6.91474, 8.297072, 12.848186], [3.985907, 4.898008, 15.124278], [2.307811, 4.662639, 12.80662], [8.173357, 11.43461, 15.1357], [6.492838, 11.191468, 12.839537], [3.560683, 7.824449, 15.135204], [1.88737, 7.570581, 12.838055], [6.296482, 6.723769, 15.159246], [4.617537, 6.474344, 12.834255], [1.690973, 3.091882, 15.11525], [-0.010717, 2.849961, 12.846465], [5.892674, 9.627367, 15.150704], [4.190408, 9.377091, 12.838412], [1.226821, 6.022919, 10.488163], [6.899162, 8.356196, 8.223767], [4.014076, 4.903968, 10.477677], [2.291117, 4.658948, 8.307598], [8.157666, 11.433715, 10.501625], [5.032475, 3.475123, 8.217789], [3.560978, 7.778466, 10.513303], [1.916164, 7.615865, 8.221727], [6.28958, 6.74464, 10.525145], [4.648429, 6.452532, 8.195105], [1.643599, 3.051771, 10.481801], [7.232923, 5.410648, 8.252079], [5.827024, 9.626963, 10.511982], [4.103267, 9.338295, 8.215744]]}}, {"cell": "Σ7(0001) twist boundary with one Zr", "site": "in place of one Ti, 0.0 Å from site 7, with like sites only 2.86 Å apart, 12 neighbours at 2.94–2.98 Å and the next at 4.05", "energy_from_the_grain_eV": -0.051, "k_mesh": [5, 5, 1], "energy_eV": -212054.77709764306, "stress_GPa": [[-0.0799, 0.0015, 0.0432], [0.0015, -0.0948, 0.0011], [0.0432, 0.0011, -0.515]], "total_site_moment_bohr_magnetons": 0.0, "start_made_by": "relaxation in the learned potential PET-MAD", "start_angstrom": {"symbols": ["Ti", "Ti", "Ti", "Ti", "Ti", "Ti", "Ti", "Ti", "Ti", "Ti", "Ti", "Ti", "Ti", "Ti", "Ti", "Ti", "Ti", "Ti", "Ti", "Zr", "Ti", "Ti", "Ti", "Ti", "Ti", "Ti", "Ti", "Ti", "Ti", "Ti", "Ti", "Ti", "Ti", "Ti", "Ti", "Ti", "Ti", "Ti", "Ti", "Ti", "Ti", "Ti", "Ti", "Ti", "Ti", "Ti", "Ti", "Ti", "Ti", "Ti", "Ti", "Ti", "Ti", "Ti", "Ti", "Ti", "Ti", "Ti", "Ti", "Ti", "Ti", "Ti", "Ti", "Ti", "Ti", "Ti", "Ti", "Ti", "Ti", "Ti", "Ti", "Ti", "Ti", "Ti", "Ti", "Ti", "Ti", "Ti", "Ti", "Ti", "Ti", "Ti", "Ti", "Ti"], "cell": [[7.33775, 2.541871, 0.0], [1.46755, 7.625613, 0.0], [-0.807153, 4.109358, 27.962689]], "positions": [[0.002636, 4.532969, 22.18275], [5.819337, 6.24688, 24.487266], [1.450047, 7.140146, 22.206937], [-0.029256, 6.202229, 24.451409], [2.834713, 9.54432, 22.180913], [1.37544, 8.77568, 24.502039], [2.783408, 4.53257, 22.200436], [2.870629, 11.286029, 24.486969], [4.376221, 6.987176, 22.194693], [2.878222, 6.224044, 24.475876], [5.805093, 9.610394, 22.275505], [4.309792, 8.745384, 24.450431], [7.232459, 12.209519, 22.18587], [5.795891, 11.338094, 24.452588], [-0.066313, 4.500616, 26.821387], [8.041254, 9.764363, 1.178508], [1.404798, 7.028914, 26.798583], [0.747058, 2.067311, 1.16573], [2.908435, 9.627816, 26.794713], [2.220679, 4.662088, 1.206695], [4.340092, 12.152397, 26.819703], [3.701412, 7.231876, 1.178428], [4.32464, 7.093977, 26.821024], [3.705323, 2.082704, 1.168432], [5.838582, 9.612793, 26.798619], [5.199445, 4.685678, 1.164816], [7.236031, 12.182305, 26.796377], [6.58611, 7.190247, 1.164641], [2.183773, 7.994253, 3.512743], [8.015585, 9.737226, 5.83282], [2.223261, 2.861035, 3.581211], [0.795116, 2.042443, 5.82924], [3.767798, 5.552692, 3.582603], [2.221052, 4.651698, 5.716441], [5.158227, 8.043249, 3.534321], [3.64951, 7.27883, 5.81377], [5.127429, 3.017505, 3.511271], [5.252784, 9.728266, 5.810202], [6.682606, 5.494889, 3.511634], [5.195694, 4.719035, 5.830685], [8.005297, 8.085927, 3.583203], [6.567168, 7.113609, 5.816383], [1.207105, 5.907691, 19.782596], [6.877334, 8.242144, 17.513458], [3.984232, 4.928506, 19.781374], [2.272049, 4.64484, 17.475337], [0.864407, 8.859333, 19.768932], [6.454763, 11.220908, 17.511608], [3.439995, 7.827724, 19.775775], [1.803166, 7.526583, 17.477215], [6.16933, 6.643309, 19.760896], [4.535067, 6.488818, 17.476307], [3.073083, 10.779487, 19.758909], [-0.060764, 2.827564, 17.489069], [5.815465, 9.606694, 19.682358], [4.09167, 9.367069, 17.511253], [1.197042, 5.96784, 15.145964], [6.84513, 8.289542, 12.86824], [3.917244, 4.894061, 15.145959], [2.23575, 4.648246, 12.830493], [8.112882, 11.425682, 15.149385], [6.426982, 11.176563, 12.868869], [3.492211, 7.8002, 15.157896], [1.820429, 7.552796, 12.857085], [6.220811, 6.703985, 15.157199], [4.54968, 6.456675, 12.854664], [1.615619, 3.081944, 15.143395], [-0.068816, 2.831427, 12.864327], [5.8076, 9.60864, 15.181036], [4.124387, 9.364294, 12.867429], [1.167435, 6.011229, 10.50104], [6.842289, 8.346368, 8.238885], [3.950522, 4.888627, 10.498184], [2.234119, 4.644822, 8.321422], [8.101457, 11.426364, 10.525484], [4.979205, 3.468132, 8.246747], [3.506531, 7.768998, 10.538906], [1.878569, 7.605489, 8.256203], [6.238608, 6.730228, 10.538686], [4.604343, 6.432727, 8.232992], [1.586513, 3.036675, 10.49899], [7.179934, 5.397289, 8.25069], [5.76955, 9.611921, 10.538097], [4.062481, 9.32398, 8.233726]]}, "relaxed_by_dft_angstrom": {"symbols": ["Ti", "Ti", "Ti", "Ti", "Ti", "Ti", "Ti", "Ti", "Ti", "Ti", "Ti", "Ti", "Ti", "Ti", "Ti", "Ti", "Ti", "Ti", "Ti", "Zr", "Ti", "Ti", "Ti", "Ti", "Ti", "Ti", "Ti", "Ti", "Ti", "Ti", "Ti", "Ti", "Ti", "Ti", "Ti", "Ti", "Ti", "Ti", "Ti", "Ti", "Ti", "Ti", "Ti", "Ti", "Ti", "Ti", "Ti", "Ti", "Ti", "Ti", "Ti", "Ti", "Ti", "Ti", "Ti", "Ti", "Ti", "Ti", "Ti", "Ti", "Ti", "Ti", "Ti", "Ti", "Ti", "Ti", "Ti", "Ti", "Ti", "Ti", "Ti", "Ti", "Ti", "Ti", "Ti", "Ti", "Ti", "Ti", "Ti", "Ti", "Ti", "Ti", "Ti", "Ti"], "cell": [[7.33775, 2.541871, 0.0], [1.46755, 7.625613, 0.0], [-0.807153, 4.109358, 27.962689]], "positions": [[0.004903, 4.53348, 22.174798], [5.822924, 6.247744, 24.484071], [1.457536, 7.143526, 22.203176], [-0.026405, 6.20192, 24.45075], [2.838989, 9.547731, 22.180895], [1.377221, 8.772402, 24.50043], [2.783936, 4.535615, 22.208275], [2.869633, 11.283388, 24.486369], [4.373194, 6.987978, 22.195023], [2.884322, 6.224778, 24.470717], [5.807658, 9.607857, 22.271658], [4.314423, 8.741695, 24.4492], [7.234178, 12.207109, 22.184068], [5.799084, 11.331142, 24.452711], [-0.065289, 4.508189, 26.815933], [8.038764, 9.760742, 1.179304], [1.407712, 7.031333, 26.798191], [0.742899, 2.062011, 1.167621], [2.903964, 9.626689, 26.795556], [2.21808, 4.653613, 1.217669], [4.337876, 12.151068, 26.811274], [3.708805, 7.230247, 1.17729], [4.332065, 7.086831, 26.817609], [3.698189, 2.070996, 1.168133], [5.828604, 9.611973, 26.792684], [5.201148, 4.682875, 1.166469], [7.23594, 12.178825, 26.794976], [6.576048, 7.19626, 1.161955], [2.181653, 7.994592, 3.515884], [8.018714, 9.740249, 5.837132], [2.221981, 2.854431, 3.581055], [0.7918, 2.042751, 5.837142], [3.775606, 5.554642, 3.581558], [2.223472, 4.65287, 5.707942], [5.15923, 8.042958, 3.546842], [3.648063, 7.292996, 5.818776], [5.129326, 3.018551, 3.514833], [5.265626, 9.724832, 5.819437], [6.683462, 5.493046, 3.513659], [5.197666, 4.716971, 5.835744], [8.001874, 8.091873, 3.580949], [6.564966, 7.108291, 5.816436], [1.199959, 5.911116, 19.782964], [6.877734, 8.242682, 17.509041], [3.978386, 4.928455, 19.786124], [2.274683, 4.645709, 17.475502], [0.860557, 8.861929, 19.765625], [6.457435, 11.222402, 17.510701], [3.438906, 7.831634, 19.779875], [1.802923, 7.526923, 17.477659], [6.163538, 6.644551, 19.757757], [4.536043, 6.488976, 17.476742], [3.059554, 10.787249, 19.762431], [-0.058536, 2.827816, 17.492226], [5.8094, 9.610292, 19.681438], [4.093209, 9.369392, 17.509126], [1.199176, 5.965506, 15.146509], [6.847791, 8.289053, 12.866424], [3.918723, 4.890408, 15.146998], [2.237439, 4.648203, 12.828909], [8.113701, 11.421339, 15.149158], [6.428093, 11.17716, 12.868986], [3.492232, 7.797518, 15.159684], [1.823396, 7.551535, 12.85553], [6.220711, 6.701126, 15.157358], [4.552941, 6.456072, 12.854282], [1.616925, 3.080017, 15.144058], [-0.066247, 2.832687, 12.863802], [5.809346, 9.60615, 15.181837], [4.126264, 9.363988, 12.867058], [1.167683, 6.010296, 10.498375], [6.838898, 8.349944, 8.232897], [3.94808, 4.888388, 10.498764], [2.230556, 4.646886, 8.31613], [8.101683, 11.427211, 10.522387], [4.978813, 3.469758, 8.251678], [3.507598, 7.767861, 10.540771], [1.877248, 7.618018, 8.252245], [6.237624, 6.730502, 10.53942], [4.599455, 6.432987, 8.235366], [1.587954, 3.037748, 10.498922], [7.17385, 5.398832, 8.252471], [5.770265, 9.611319, 10.540423], [4.059059, 9.327883, 8.233098]]}}], "run_times": ["r²SCAN lattice constants in the DFT code (2 atoms): 86 s on 16 vCPUs (Intel Xeon).", "r²SCAN equation of state in the DFT code (2 atoms): 23 s on 16 vCPUs (Intel Xeon).", "vibrations with the learned potential PET-MAD (96 atoms): 45 s on 16 vCPUs (AMD EPYC).", "search for sites, and vibrations, with the learned potential PET-MAD, 4 runs (84 to 112 atoms): 143 to 357 s each on 16 vCPUs (AMD EPYC, Intel Xeon).", "r²SCAN relaxation, 14 runs (84 to 112 atoms): 31 to 1,137 s each on 16 vCPUs (AMD EPYC, Intel Xeon).", "search for the boundary's structure with the learned potential PET-MAD, 3 runs (84 to 112 atoms): 113 to 236 s each on 16 vCPUs (AMD EPYC, Intel Xeon)."]}